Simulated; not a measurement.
{"material": "Br in Ir at 400 K", "family": "solutes at the grain boundaries of liners, plugs and other chip metals", "design": {"metal": "Ir", "solute": "Br", "kelvin": 400}, "subject": "A solute's segregation to high-angle grain boundaries of a metal", "method": "The DFT code: r²SCAN with PAW at 420 eV and Gaussian smearing of 0.2 eV, extrapolated to none, with spin where the host is Co, and a starting spin on solutes that may keep one. One solute lies in a crystal of 96 to 128 atoms, or at one of three high-angle boundaries in a periodic bicrystal of 80 to 112. The learned potential PET-OMat (or PET-MAD, for Ti, and for O and F in Co, Mo and W) picks up to four sites at each, and DFT relaxes them. The boundaries' widths, the harmonic vibrations and the thermal expansion come from such a potential. White and Coghlan's isotherm combines the sites. Each energy is corrected, from DFT's stress, for the strain that the cell would release if the grain could swell or the boundary widen. The boundary's stiffness is the potential's.", "check_against_measurements": {"summary": "No usable free energy of one solute was found measured in any of these metals, so the checks are on others. On fourteen pairs in Cu, Ni, Al, Pt and Nb, the change between two solutes was 0.28 eV off, against 0.46 for predicting no change, and on ten in Fe it was 0.55 against 0.35, mostly since P and S were 1.1 and 0.7 eV too strong, with nearly every large change in the right direction. The measured values were about 0.6 of ours, so the error grows with the strength. Four pairs in hcp metals were checked, which is too few for a verdict. Ca and Y in Mg (−0.37 and −0.25 eV) were near the −0.32 and −0.27 that we derived from single boundaries' profiles (Mouhib 2024, whose own value from the peak is about −0.16, and Robson 2016). Co and Cr in Zr were too strong by 1.2 and 0.5 eV, against tracer diffusion's −0.07 and 0 (Corvalán Moya 2007), and the cause is unchecked. In an as-grown Ru film, which needn't be at equilibrium, one impurity that segregates in our calculation wasn't enriched at the boundaries (Wang and co-workers). Nothing checks the deepest site or the added volume, and the clean boundaries' energies, which the reports print, failed a check against hot metals, by threefold in W and Mo.", "properties": {"free energy of segregation to the boundaries": {"bar": "unchecked", "least_change_taken_as_resolved": "0.7 eV"}}, "failed": {"a clean boundary's energy": "an error in a change of 0.60 in the logarithm, against a bar of 0.30 and 0.50 for predicting no change"}}, "limits": "Three ordered boundaries stand for a polycrystal's. The sites fill independently, so solutes neither attract nor repel one another, beyond their own images 5 to 10 Å away. Whether the solute would dissolve or precipitate isn't tested. A site is set aside if the boundary rebuilds around it and stays so without the solute. In the small cell one grain can slide about 1 Å towards a solute. Such sites are kept, and their number is rough. A solute with no preference comes out near −0.05 eV, since the sites that are counted can make several monolayers. The boundaries in Ti, hcp Co and Au include twins or other boundaries of low energy, since some that are more general rebuild in the potential. r²SCAN in the DFT code gives hcp Co a fault of −75 mJ/m², against a measured 27 (Korner 1983), and magnetises Pd, which is held nonmagnetic here. The causes are unchecked. A solute with spin starts from one state in each cell, and no lower one is sought. In test cells of non-magnetic metals, of which only Cu's had a grain boundary, other starts lowered none by more than 0.13 eV, except Co in Au (0.7 eV). At the twist boundaries of Ti and hcp Co, the k-mesh lacks some of the cell's symmetry along its long axis, which the DFT code may warn of. The effect wasn't measured.", "values": [{"property": "volume that one dissolved atom adds", "value": 5.368, "unit": "Å³"}, {"property": "free energy of segregation to the boundaries", "value": -1.852, "unit": "eV"}, {"property": "segregation energy at the deepest site that was calculated", "value": -2.271, "unit": "eV"}], "free_energy_of_segregation_eV_by_kelvin": {"400": -1.852, "500": -1.804, "600": -1.758, "700": -1.714, "800": -1.671, "900": -1.628}, "report": "Ir is fcc here, with a = 3.844 Å and a bulk modulus of 377 GPa.\nIn the grain, Br (in place of one Ir, 12 neighbours at 2.52–3.03 Å and the next at 3.59) changes the volume by +5.37 Å³, or +38% of one Ir atom's. The learned potential PET-OMat relaxed that cell, and r²SCAN relaxed it further.\nThe energy to move one Br from the grain to each site, without vibrations, so that a negative one attracts it. The learned potential PET-OMat picked and first relaxed these sites, and r²SCAN in the DFT code relaxed them further wherever its forces asked for that. A site's number names a place in that clean boundary, and is the same for every solute in this metal. Its count can take in other sites that are nearly alike.\n  Σ5(210) tilt, clean 1.67 J/m² at 0 K:\n    -2.27 eV, counted as 6.1 sites/nm² (in place of one Ir, 0.6 Å from site 3, 4 neighbours at 2.51–2.54 Å and the next at 3.04)\n    -2.16 eV, counted as 6.1 sites/nm² (in place of one Ir, 0.7 Å from site 4, 5 neighbours at 2.48–2.78 Å and the next at 3.06)\n    -1.94 eV, counted as 12.1 sites/nm² (in place of one Ir, 0.7 Å from site 1, 4 neighbours at 2.35–2.55 Å and the next at 2.78)\n  Σ9(221) tilt, clean 1.33 J/m² at 0 K:\n    -1.91 eV, counted as 9.0 sites/nm² (in place of one Ir, 0.6 Å from site 2, with like sites only 2.72 Å apart, 5 neighbours at 2.45–2.83 Å and the next at 2.99)\n    -1.42 eV, counted as 9.0 sites/nm² (in place of one Ir, 0.9 Å from site 3, with like sites only 2.72 Å apart, 5 neighbours at 2.49–2.60 Å and the next at 2.93)\n    -1.34 eV, counted as 9.0 sites/nm² (in place of one Ir, 0.7 Å from site 4, with like sites only 2.72 Å apart, 4 neighbours at 2.53–2.54 Å and the next at 2.87)\n  Σ5(100) twist, clean 1.35 J/m² at 0 K:\n    -1.92 eV, counted as 21.7 sites/nm² (in place of one Ir, 0.5 Å from site 1, with like sites only 2.50 Å apart, 4 neighbours at 2.35–2.64 Å and the next at 2.86)\n    -1.81 eV, counted as 5.4 sites/nm² (in place of one Ir, 0.4 Å from site 2, 13 neighbours at 2.58–3.45 Å and the next at 3.88)\nTo the three boundaries together, at 400 K and a quarter of a monolayer, the free energy of segregation is -1.85 eV. It would be -2.05 without the vibrations and thermal expansion, which are the learned potential's, on the structures that it relaxed.", "cells": [{"cell": "clean grain", "k_mesh": [3, 3, 3], "energy_eV": -1290462.133238138, "stress_GPa": [[-0.0347, 0.0, 0.0], [0.0, -0.0347, -0.0], [0.0, -0.0, -0.0347]], "total_site_moment_bohr_magnetons": 0.0, "start_made_by": "the ideal lattice", "start_angstrom": {"symbols": ["Ir", "Ir", "Ir", "Ir", "Ir", "Ir", "Ir", "Ir", "Ir", "Ir", "Ir", "Ir", "Ir", "Ir", "Ir", "Ir", "Ir", "Ir", "Ir", "Ir", "Ir", "Ir", "Ir", "Ir", "Ir", "Ir", "Ir", "Ir", "Ir", "Ir", "Ir", "Ir", "Ir", "Ir", "Ir", "Ir", "Ir", "Ir", "Ir", "Ir", "Ir", "Ir", "Ir", "Ir", "Ir", "Ir", "Ir", "Ir", "Ir", "Ir", "Ir", "Ir", "Ir", "Ir", "Ir", "Ir", "Ir", "Ir", "Ir", "Ir", "Ir", "Ir", "Ir", "Ir", "Ir", "Ir", "Ir", "Ir", "Ir", "Ir", "Ir", "Ir", "Ir", "Ir", "Ir", "Ir", "Ir", "Ir", "Ir", "Ir", "Ir", "Ir", "Ir", "Ir", "Ir", "Ir", "Ir", "Ir", "Ir", "Ir", "Ir", "Ir", "Ir", "Ir", "Ir", "Ir", "Ir", "Ir", "Ir", "Ir", "Ir", "Ir", "Ir", "Ir", "Ir", "Ir", "Ir", "Ir"], "cell": [[11.5329, 0.0, 0.0], [0.0, 11.5329, 0.0], [0.0, 0.0, 11.5329]], "positions": [[0.0, 0.0, 0.0], [0.0, 1.92215, 1.92215], [1.92215, 0.0, 1.92215], [1.92215, 1.92215, 0.0], [0.0, 0.0, 3.8443], [0.0, 1.92215, 5.76645], [1.92215, 0.0, 5.76645], [1.92215, 1.92215, 3.8443], [0.0, 0.0, 7.6886], [0.0, 1.92215, 9.61075], [1.92215, 0.0, 9.61075], [1.92215, 1.92215, 7.6886], [0.0, 3.8443, 0.0], [0.0, 5.76645, 1.92215], [1.92215, 3.8443, 1.92215], [1.92215, 5.76645, 0.0], [0.0, 3.8443, 3.8443], [0.0, 5.76645, 5.76645], [1.92215, 3.8443, 5.76645], [1.92215, 5.76645, 3.8443], [0.0, 3.8443, 7.6886], [0.0, 5.76645, 9.61075], [1.92215, 3.8443, 9.61075], [1.92215, 5.76645, 7.6886], [0.0, 7.6886, 0.0], [0.0, 9.61075, 1.92215], [1.92215, 7.6886, 1.92215], [1.92215, 9.61075, 0.0], [0.0, 7.6886, 3.8443], [0.0, 9.61075, 5.76645], [1.92215, 7.6886, 5.76645], [1.92215, 9.61075, 3.8443], [0.0, 7.6886, 7.6886], [0.0, 9.61075, 9.61075], [1.92215, 7.6886, 9.61075], [1.92215, 9.61075, 7.6886], [3.8443, 0.0, 0.0], [3.8443, 1.92215, 1.92215], [5.76645, 0.0, 1.92215], [5.76645, 1.92215, 0.0], [3.8443, 0.0, 3.8443], [3.8443, 1.92215, 5.76645], [5.76645, 0.0, 5.76645], [5.76645, 1.92215, 3.8443], [3.8443, 0.0, 7.6886], [3.8443, 1.92215, 9.61075], [5.76645, 0.0, 9.61075], [5.76645, 1.92215, 7.6886], [3.8443, 3.8443, 0.0], [3.8443, 5.76645, 1.92215], [5.76645, 3.8443, 1.92215], [5.76645, 5.76645, 0.0], [3.8443, 3.8443, 3.8443], [3.8443, 5.76645, 5.76645], [5.76645, 3.8443, 5.76645], [5.76645, 5.76645, 3.8443], [3.8443, 3.8443, 7.6886], [3.8443, 5.76645, 9.61075], [5.76645, 3.8443, 9.61075], [5.76645, 5.76645, 7.6886], [3.8443, 7.6886, 0.0], [3.8443, 9.61075, 1.92215], [5.76645, 7.6886, 1.92215], [5.76645, 9.61075, 0.0], [3.8443, 7.6886, 3.8443], [3.8443, 9.61075, 5.76645], [5.76645, 7.6886, 5.76645], [5.76645, 9.61075, 3.8443], [3.8443, 7.6886, 7.6886], [3.8443, 9.61075, 9.61075], [5.76645, 7.6886, 9.61075], [5.76645, 9.61075, 7.6886], [7.6886, 0.0, 0.0], [7.6886, 1.92215, 1.92215], [9.61075, 0.0, 1.92215], [9.61075, 1.92215, 0.0], [7.6886, 0.0, 3.8443], [7.6886, 1.92215, 5.76645], [9.61075, 0.0, 5.76645], [9.61075, 1.92215, 3.8443], [7.6886, 0.0, 7.6886], [7.6886, 1.92215, 9.61075], [9.61075, 0.0, 9.61075], [9.61075, 1.92215, 7.6886], [7.6886, 3.8443, 0.0], [7.6886, 5.76645, 1.92215], [9.61075, 3.8443, 1.92215], [9.61075, 5.76645, 0.0], [7.6886, 3.8443, 3.8443], [7.6886, 5.76645, 5.76645], [9.61075, 3.8443, 5.76645], [9.61075, 5.76645, 3.8443], [7.6886, 3.8443, 7.6886], [7.6886, 5.76645, 9.61075], [9.61075, 3.8443, 9.61075], [9.61075, 5.76645, 7.6886], [7.6886, 7.6886, 0.0], [7.6886, 9.61075, 1.92215], [9.61075, 7.6886, 1.92215], [9.61075, 9.61075, 0.0], [7.6886, 7.6886, 3.8443], [7.6886, 9.61075, 5.76645], [9.61075, 7.6886, 5.76645], [9.61075, 9.61075, 3.8443], [7.6886, 7.6886, 7.6886], [7.6886, 9.61075, 9.61075], [9.61075, 7.6886, 9.61075], [9.61075, 9.61075, 7.6886]]}, "relaxed_by_dft_angstrom": {"symbols": ["Ir", "Ir", "Ir", "Ir", "Ir", "Ir", "Ir", "Ir", "Ir", "Ir", "Ir", "Ir", "Ir", "Ir", "Ir", "Ir", "Ir", "Ir", "Ir", "Ir", "Ir", "Ir", "Ir", "Ir", "Ir", "Ir", "Ir", "Ir", "Ir", "Ir", "Ir", "Ir", "Ir", "Ir", "Ir", "Ir", "Ir", "Ir", "Ir", "Ir", "Ir", "Ir", "Ir", "Ir", "Ir", "Ir", "Ir", "Ir", "Ir", "Ir", "Ir", "Ir", "Ir", "Ir", "Ir", "Ir", "Ir", "Ir", "Ir", "Ir", "Ir", "Ir", "Ir", "Ir", "Ir", "Ir", "Ir", "Ir", "Ir", "Ir", "Ir", "Ir", "Ir", "Ir", "Ir", "Ir", "Ir", "Ir", "Ir", "Ir", "Ir", "Ir", "Ir", "Ir", "Ir", "Ir", "Ir", "Ir", "Ir", "Ir", "Ir", "Ir", "Ir", "Ir", "Ir", "Ir", "Ir", "Ir", "Ir", "Ir", "Ir", "Ir", "Ir", "Ir", "Ir", "Ir", "Ir", "Ir"], "cell": [[11.5329, 0.0, 0.0], [0.0, 11.5329, 0.0], [0.0, 0.0, 11.5329]], "positions": [[-0.0, -0.0, -0.0], [-0.0, 1.92215, 1.92215], [1.92215, -0.0, 1.92215], [1.92215, 1.92215, -0.0], [-0.0, -0.0, 3.8443], [-0.0, 1.92215, 5.76645], [1.92215, -0.0, 5.76645], [1.92215, 1.92215, 3.8443], [-0.0, -0.0, 7.6886], [-0.0, 1.92215, 9.61075], [1.92215, -0.0, 9.61075], [1.92215, 1.92215, 7.6886], [-0.0, 3.8443, -0.0], [-0.0, 5.76645, 1.92215], [1.92215, 3.8443, 1.92215], [1.92215, 5.76645, -0.0], [-0.0, 3.8443, 3.8443], [-0.0, 5.76645, 5.76645], [1.92215, 3.8443, 5.76645], [1.92215, 5.76645, 3.8443], [-0.0, 3.8443, 7.6886], [-0.0, 5.76645, 9.61075], [1.92215, 3.8443, 9.61075], [1.92215, 5.76645, 7.6886], [-0.0, 7.6886, -0.0], [-0.0, 9.61075, 1.92215], [1.92215, 7.6886, 1.92215], [1.92215, 9.61075, -0.0], [-0.0, 7.6886, 3.8443], [-0.0, 9.61075, 5.76645], [1.92215, 7.6886, 5.76645], [1.92215, 9.61075, 3.8443], [-0.0, 7.6886, 7.6886], [-0.0, 9.61075, 9.61075], [1.92215, 7.6886, 9.61075], [1.92215, 9.61075, 7.6886], [3.8443, -0.0, -0.0], [3.8443, 1.92215, 1.92215], [5.76645, -0.0, 1.92215], [5.76645, 1.92215, -0.0], [3.8443, -0.0, 3.8443], [3.8443, 1.92215, 5.76645], [5.76645, -0.0, 5.76645], [5.76645, 1.92215, 3.8443], [3.8443, -0.0, 7.6886], [3.8443, 1.92215, 9.61075], [5.76645, -0.0, 9.61075], [5.76645, 1.92215, 7.6886], [3.8443, 3.8443, -0.0], [3.8443, 5.76645, 1.92215], [5.76645, 3.8443, 1.92215], [5.76645, 5.76645, -0.0], [3.8443, 3.8443, 3.8443], [3.8443, 5.76645, 5.76645], [5.76645, 3.8443, 5.76645], [5.76645, 5.76645, 3.8443], [3.8443, 3.8443, 7.6886], [3.8443, 5.76645, 9.61075], [5.76645, 3.8443, 9.61075], [5.76645, 5.76645, 7.6886], [3.8443, 7.6886, -0.0], [3.8443, 9.61075, 1.92215], [5.76645, 7.6886, 1.92215], [5.76645, 9.61075, -0.0], [3.8443, 7.6886, 3.8443], [3.8443, 9.61075, 5.76645], [5.76645, 7.6886, 5.76645], [5.76645, 9.61075, 3.8443], [3.8443, 7.6886, 7.6886], [3.8443, 9.61075, 9.61075], [5.76645, 7.6886, 9.61075], [5.76645, 9.61075, 7.6886], [7.6886, -0.0, -0.0], [7.6886, 1.92215, 1.92215], [9.61075, -0.0, 1.92215], [9.61075, 1.92215, -0.0], [7.6886, -0.0, 3.8443], [7.6886, 1.92215, 5.76645], [9.61075, -0.0, 5.76645], [9.61075, 1.92215, 3.8443], [7.6886, -0.0, 7.6886], [7.6886, 1.92215, 9.61075], [9.61075, -0.0, 9.61075], [9.61075, 1.92215, 7.6886], [7.6886, 3.8443, -0.0], [7.6886, 5.76645, 1.92215], [9.61075, 3.8443, 1.92215], [9.61075, 5.76645, -0.0], [7.6886, 3.8443, 3.8443], [7.6886, 5.76645, 5.76645], [9.61075, 3.8443, 5.76645], [9.61075, 5.76645, 3.8443], [7.6886, 3.8443, 7.6886], [7.6886, 5.76645, 9.61075], [9.61075, 3.8443, 9.61075], [9.61075, 5.76645, 7.6886], [7.6886, 7.6886, -0.0], [7.6886, 9.61075, 1.92215], [9.61075, 7.6886, 1.92215], [9.61075, 9.61075, -0.0], [7.6886, 7.6886, 3.8443], [7.6886, 9.61075, 5.76645], [9.61075, 7.6886, 5.76645], [9.61075, 9.61075, 3.8443], [7.6886, 7.6886, 7.6886], [7.6886, 9.61075, 9.61075], [9.61075, 7.6886, 9.61075], [9.61075, 9.61075, 7.6886]]}}, {"cell": "grain with one Br", "site": "in place of one Ir, 12 neighbours at 2.52–3.03 Å and the next at 3.59", "energy_from_the_grain_eV": 0.0, "k_mesh": [3, 3, 3], "energy_eV": -1281301.118698892, "stress_GPa": [[-1.3955, -0.0085, -0.0085], [-0.0085, -1.3353, 0.0215], [-0.0085, 0.0215, -1.3353]], "total_site_moment_bohr_magnetons": 0.0, "start_made_by": "relaxation in the learned potential PET-OMat", "start_angstrom": {"symbols": ["Br", "Ir", "Ir", "Ir", "Ir", "Ir", "Ir", "Ir", "Ir", "Ir", "Ir", "Ir", "Ir", "Ir", "Ir", "Ir", "Ir", "Ir", "Ir", "Ir", "Ir", "Ir", "Ir", "Ir", "Ir", "Ir", "Ir", "Ir", "Ir", "Ir", "Ir", "Ir", "Ir", "Ir", "Ir", "Ir", "Ir", "Ir", "Ir", "Ir", "Ir", "Ir", "Ir", "Ir", "Ir", "Ir", "Ir", "Ir", "Ir", "Ir", "Ir", "Ir", "Ir", "Ir", "Ir", "Ir", "Ir", "Ir", "Ir", "Ir", "Ir", "Ir", "Ir", "Ir", "Ir", "Ir", "Ir", "Ir", "Ir", "Ir", "Ir", "Ir", "Ir", "Ir", "Ir", "Ir", "Ir", "Ir", "Ir", "Ir", "Ir", "Ir", "Ir", "Ir", "Ir", "Ir", "Ir", "Ir", "Ir", "Ir", "Ir", "Ir", "Ir", "Ir", "Ir", "Ir", "Ir", "Ir", "Ir", "Ir", "Ir", "Ir", "Ir", "Ir", "Ir", "Ir", "Ir", "Ir"], "cell": [[11.5329, 0.0, 0.0], [0.0, 11.5329, 0.0], [0.0, 0.0, 11.5329]], "positions": [[0.147041, -0.068051, -0.06478], [-0.008737, 1.963264, 1.966536], [1.96438, 0.008599, 1.978863], [1.96438, 1.975592, 0.01187], [-0.004426, 0.005176, 3.832399], [-0.000642, 1.927191, 5.772529], [1.921595, 0.003503, 5.77262], [1.92336, 1.927462, 3.857048], [-0.004776, 0.005402, 7.708594], [-0.010272, 1.971172, 9.576044], [1.97184, 0.009688, 9.564378], [1.924599, 1.928677, 7.686153], [-0.004426, 3.829127, 0.008448], [-0.000642, 5.769257, 1.930463], [1.92336, 3.853777, 1.930734], [1.921595, 5.769349, 0.006775], [-0.000166, 3.854309, 3.857581], [0.001835, 5.766077, 5.769348], [1.925678, 3.847778, 5.773092], [1.925678, 5.76982, 3.85105], [-0.000238, 3.854601, 7.687969], [-0.000763, 5.769325, 9.616542], [1.92365, 3.854579, 9.615173], [1.924267, 5.769948, 7.694439], [-0.004776, 7.705322, 0.008674], [-0.010272, 9.572773, 1.974443], [1.924599, 7.682881, 1.931948], [1.97184, 9.561107, 0.01296], [-0.000238, 7.684698, 3.857872], [-0.000763, 9.613271, 5.772597], [1.924267, 7.691168, 5.773219], [1.92365, 9.611902, 3.857851], [-0.000499, 7.684757, 7.688029], [-0.012422, 9.566405, 9.569677], [1.924631, 7.682191, 9.614082], [1.924631, 9.610811, 7.685463], [3.833886, 0.005428, 0.0087], [3.853564, 1.92924, 1.932512], [5.766962, 0.003376, 1.930305], [5.766962, 1.927033, 0.006647], [3.850883, 0.003157, 3.857782], [3.846397, 1.927693, 5.772859], [5.773849, 0.002197, 5.769083], [5.766374, 1.929076, 3.852418], [3.851095, 0.003234, 7.687883], [3.854415, 1.929546, 9.613361], [5.766861, 0.003342, 9.616525], [5.766181, 1.928187, 7.692798], [3.850883, 3.85451, 0.006429], [3.846397, 5.769588, 1.930964], [5.766374, 3.849147, 1.932347], [5.773849, 5.765811, 0.005469], [3.844755, 3.848633, 3.851905], [3.844252, 5.769831, 5.773103], [5.76592, 3.848994, 5.773031], [5.76592, 5.76976, 3.852265], [3.844849, 3.848873, 7.693937], [3.845156, 5.769876, 9.615275], [5.765821, 3.848524, 9.613578], [5.765844, 5.769856, 7.694462], [3.851095, 7.684611, 0.006506], [3.854415, 9.610089, 1.932817], [5.766181, 7.689526, 1.931458], [5.766861, 9.613253, 0.006614], [3.844849, 7.690666, 3.852144], [3.845156, 9.612003, 5.773147], [5.765844, 7.69119, 5.773127], [5.765821, 9.610306, 3.851795], [3.844813, 7.690659, 7.693931], [3.854982, 9.609982, 9.613254], [5.765731, 7.690494, 9.614562], [5.765731, 9.611291, 7.693765], [7.709772, 0.004856, 0.008128], [7.684264, 1.926716, 1.929988], [9.574696, 0.006943, 1.962176], [9.574696, 1.958905, 0.010214], [7.68223, 0.002954, 3.857107], [7.686787, 1.929719, 5.772801], [9.608274, 0.003343, 5.772586], [9.60849, 1.927095, 3.855848], [7.681184, 0.003066, 7.687802], [7.683421, 1.926999, 9.615921], [9.565686, 0.007904, 9.579826], [9.607181, 1.928267, 7.687583], [7.68223, 3.853836, 0.006225], [7.686787, 5.76953, 1.93299], [9.60849, 3.852577, 1.930366], [9.608274, 5.769315, 0.006615], [7.687488, 3.848084, 3.851355], [7.686344, 5.769815, 5.773087], [9.606384, 3.849578, 5.772778], [9.606384, 5.769506, 3.85285], [7.687217, 3.848419, 7.694451], [7.687672, 5.769815, 9.612744], [9.60847, 3.853008, 9.61573], [9.607343, 5.769606, 7.692499], [7.681184, 7.68453, 0.006337], [7.683421, 9.612649, 1.930271], [9.607181, 7.684311, 1.931539], [9.565686, 9.576554, 0.011175], [7.687217, 7.69118, 3.851691], [7.687672, 9.609473, 5.773086], [9.607343, 7.689227, 5.772877], [9.60847, 9.612459, 3.85628], [7.687053, 7.690944, 7.694215], [7.6828, 9.612455, 9.615727], [9.607327, 7.683922, 9.61477], [9.607327, 9.611498, 7.687194]]}, "relaxed_by_dft_angstrom": {"symbols": ["Br", "Ir", "Ir", "Ir", "Ir", "Ir", "Ir", "Ir", "Ir", "Ir", "Ir", "Ir", "Ir", "Ir", "Ir", "Ir", "Ir", "Ir", "Ir", "Ir", "Ir", "Ir", "Ir", "Ir", "Ir", "Ir", "Ir", "Ir", "Ir", "Ir", "Ir", "Ir", "Ir", "Ir", "Ir", "Ir", "Ir", "Ir", "Ir", "Ir", "Ir", "Ir", "Ir", "Ir", "Ir", "Ir", "Ir", "Ir", "Ir", "Ir", "Ir", "Ir", "Ir", "Ir", "Ir", "Ir", "Ir", "Ir", "Ir", "Ir", "Ir", "Ir", "Ir", "Ir", "Ir", "Ir", "Ir", "Ir", "Ir", "Ir", "Ir", "Ir", "Ir", "Ir", "Ir", "Ir", "Ir", "Ir", "Ir", "Ir", "Ir", "Ir", "Ir", "Ir", "Ir", "Ir", "Ir", "Ir", "Ir", "Ir", "Ir", "Ir", "Ir", "Ir", "Ir", "Ir", "Ir", "Ir", "Ir", "Ir", "Ir", "Ir", "Ir", "Ir", "Ir", "Ir", "Ir", "Ir"], "cell": [[11.5329, 0.0, 0.0], [0.0, 11.5329, 0.0], [0.0, 0.0, 11.5329]], "positions": [[0.259534, -0.12603, -0.122758], [-0.014281, 1.957225, 1.960497], [1.955455, 0.014013, 1.977009], [1.955455, 1.973738, 0.017285], [-0.008371, 0.006993, 3.830973], [-0.002996, 1.926057, 5.772514], [1.918039, 0.004655, 5.772406], [1.922065, 1.92805, 3.855151], [-0.010055, 0.008038, 7.706163], [-0.019249, 1.967562, 9.583892], [1.969582, 0.019222, 9.56445], [1.924413, 1.931037, 7.685282], [-0.008371, 3.827701, 0.010264], [-0.002996, 5.769243, 1.929329], [1.922065, 3.851879, 1.931322], [1.918039, 5.769135, 0.007926], [-0.000277, 3.860233, 3.863504], [0.000853, 5.765314, 5.768585], [1.925992, 3.846695, 5.774398], [1.925992, 5.771127, 3.849966], [-0.000535, 3.859805, 7.682973], [-0.003141, 5.769403, 9.619032], [1.922198, 3.852896, 9.615705], [1.923031, 5.771489, 7.697925], [-0.010055, 7.702891, 0.011309], [-0.019249, 9.58062, 1.970833], [1.924413, 7.68201, 1.934309], [1.969582, 9.561179, 0.022493], [-0.000535, 7.679702, 3.863076], [-0.003141, 9.61576, 5.772674], [1.923031, 7.694654, 5.774761], [1.922198, 9.612433, 3.856167], [-0.000709, 7.682292, 7.685564], [-0.026034, 9.57451, 9.577781], [1.924979, 7.681117, 9.613303], [1.924979, 9.610032, 7.684389], [3.841468, 0.00815, 0.011421], [3.8548, 1.931631, 1.934903], [5.767217, 0.004387, 1.928661], [5.767217, 1.92539, 0.007659], [3.853925, 0.003429, 3.861295], [3.845396, 1.92863, 5.773091], [5.775456, 0.002553, 5.766914], [5.765801, 1.930792, 3.853411], [3.854356, 0.003681, 7.684514], [3.85677, 1.933082, 9.612177], [5.767136, 0.004431, 9.619151], [5.765585, 1.929333, 7.692985], [3.853925, 3.858024, 0.006701], [3.845396, 5.76982, 1.931902], [5.765801, 3.850139, 1.934064], [5.775456, 5.763642, 0.005824], [3.84332, 3.850298, 3.85357], [3.845748, 5.770085, 5.773357], [5.765403, 3.851437, 5.773168], [5.765403, 5.769897, 3.854708], [3.844724, 3.851501, 7.693123], [3.842068, 5.770793, 9.616175], [5.76429, 3.848655, 9.613056], [5.765393, 5.770044, 7.692592], [3.854356, 7.681243, 0.006953], [3.85677, 9.608905, 1.936354], [5.765585, 7.689713, 1.932605], [5.767136, 9.615879, 0.007703], [3.844724, 7.689851, 3.854772], [3.842068, 9.612903, 5.774065], [5.765393, 7.68932, 5.773316], [5.76429, 9.609785, 3.851927], [3.84554, 7.688926, 7.692197], [3.858532, 9.60742, 9.610691], [5.764011, 7.69195, 9.615239], [5.764011, 9.611968, 7.695222], [7.710009, 0.006676, 0.009948], [7.687138, 1.926529, 1.929801], [9.583636, 0.00892, 1.951341], [9.583636, 1.948069, 0.012191], [7.677751, 0.003119, 3.861363], [7.684918, 1.932237, 5.77286], [9.609527, 0.004575, 5.772386], [9.607581, 1.927545, 3.85351], [7.675673, 0.003394, 7.682729], [7.685848, 1.92741, 9.616749], [9.565969, 0.01159, 9.587332], [9.604699, 1.929881, 7.687682], [7.677751, 3.858092, 0.00639], [7.684918, 5.769589, 1.935508], [9.607581, 3.850238, 1.930816], [9.609527, 5.769115, 0.007847], [7.686956, 3.847406, 3.850677], [7.683759, 5.770096, 5.773368], [9.603415, 3.851245, 5.77291], [9.603415, 5.769639, 3.854517], [7.685639, 3.849255, 7.696033], [7.687448, 5.770629, 9.611619], [9.607749, 3.850587, 9.616479], [9.605432, 5.769976, 7.69245], [7.675673, 7.679457, 0.006666], [7.685848, 9.613478, 1.930682], [9.604699, 7.68441, 1.933152], [9.565969, 9.58406, 0.014862], [7.685639, 7.692762, 3.852527], [7.687448, 9.608348, 5.7739], [9.605432, 7.689179, 5.773247], [9.607749, 9.613208, 3.853859], [7.684846, 7.691134, 7.694405], [7.684489, 9.612762, 9.616034], [9.605029, 7.684292, 9.61495], [9.605029, 9.611678, 7.687564]]}}, {"cell": "clean Σ5(210) tilt boundary", "k_mesh": [4, 4, 2], "energy_eV": -1051473.5005912539, "stress_GPa": [[4.3526, 0.0093, -0.1325], [0.0093, 4.9771, -0.5506], [-0.1325, -0.5506, -0.8542]], "total_site_moment_bohr_magnetons": 0.0, "start_made_by": "relaxation in the learned potential PET-OMat", "start_angstrom": {"symbols": ["Ir", "Ir", "Ir", "Ir", "Ir", "Ir", "Ir", "Ir", "Ir", "Ir", "Ir", "Ir", "Ir", "Ir", "Ir", "Ir", "Ir", "Ir", "Ir", "Ir", "Ir", "Ir", "Ir", "Ir", "Ir", "Ir", "Ir", "Ir", "Ir", "Ir", "Ir", "Ir", "Ir", "Ir", "Ir", "Ir", "Ir", "Ir", "Ir", "Ir", "Ir", "Ir", "Ir", "Ir", "Ir", "Ir", "Ir", "Ir", "Ir", "Ir", "Ir", "Ir", "Ir", "Ir", "Ir", "Ir", "Ir", "Ir", "Ir", "Ir", "Ir", "Ir", "Ir", "Ir", "Ir", "Ir", "Ir", "Ir", "Ir", "Ir", "Ir", "Ir", "Ir", "Ir", "Ir", "Ir", "Ir", "Ir", "Ir", "Ir", "Ir", "Ir", "Ir", "Ir", "Ir", "Ir", "Ir", "Ir"], "cell": [[7.6886, 0.0, 0.0], [0.0, 8.596116, 0.0], [1.890114, -0.787977, 19.69206]], "positions": [[5.745089, 3.503248, 15.555771], [5.747424, 0.955729, 16.19717], [3.823644, 2.66085, 17.117439], [3.823365, 0.11737, 18.029207], [5.74536, 1.806899, 18.804414], [9.588914, -0.77176, 19.70333], [1.931605, 1.735617, 0.910186], [3.853599, 3.425146, 1.685393], [3.85332, 0.881667, 2.597161], [1.929541, 2.586787, 3.51743], [1.931875, 0.039269, 4.158829], [3.830864, 1.742707, 14.346239], [5.760221, 3.463011, 13.145209], [1.914911, 0.926556, 12.472252], [3.837182, 2.613787, 11.614304], [3.838353, 0.076797, 10.681749], [1.916332, 1.771258, 9.8573], [3.838612, 3.46572, 9.032851], [3.839782, 0.92873, 8.100296], [5.762053, 2.61596, 7.242348], [1.916743, 0.079505, 6.569391], [3.8461, 1.79981, 5.368361], [7.667239, 7.801306, 15.555771], [7.669574, 5.253787, 16.19717], [5.745794, 6.958908, 17.117439], [5.745515, 4.415428, 18.029207], [7.66751, 6.104957, 18.804414], [3.822464, 3.526299, 19.70333], [3.853755, 6.033675, 0.910186], [5.775749, 7.723204, 1.685393], [5.77547, 5.179725, 2.597161], [3.851691, 6.884845, 3.51743], [3.854025, 4.337327, 4.158829], [5.753014, 6.040765, 14.346239], [7.682371, 7.761069, 13.145209], [3.837061, 5.224614, 12.472252], [5.759332, 6.911845, 11.614304], [5.760503, 4.374855, 10.681749], [3.838482, 6.069316, 9.8573], [5.760762, 7.763778, 9.032851], [5.761932, 5.226788, 8.100296], [7.684203, 6.914018, 7.242348], [3.838893, 4.377563, 6.569391], [5.76825, 6.097868, 5.368361], [1.900789, 3.503248, 15.555771], [1.903124, 0.955729, 16.19717], [7.667944, 2.66085, 17.117439], [7.667665, 0.11737, 18.029207], [1.90106, 1.806899, 18.804414], [5.744614, -0.77176, 19.70333], [5.775905, 1.735617, 0.910186], [7.697899, 3.425146, 1.685393], [7.69762, 0.881667, 2.597161], [5.773841, 2.586787, 3.51743], [5.776175, 0.039269, 4.158829], [7.675164, 1.742707, 14.346239], [1.915921, 3.463011, 13.145209], [5.759211, 0.926556, 12.472252], [7.681482, 2.613787, 11.614304], [7.682653, 0.076797, 10.681749], [5.760632, 1.771258, 9.8573], [7.682912, 3.46572, 9.032851], [7.684082, 0.92873, 8.100296], [1.917753, 2.61596, 7.242348], [5.761043, 0.079505, 6.569391], [7.6904, 1.79981, 5.368361], [3.822939, 7.801306, 15.555771], [3.825274, 5.253787, 16.19717], [1.901494, 6.958908, 17.117439], [1.901215, 4.415428, 18.029207], [3.82321, 6.104957, 18.804414], [7.666764, 3.526299, 19.70333], [7.698055, 6.033675, 0.910186], [1.931449, 7.723204, 1.685393], [1.93117, 5.179725, 2.597161], [7.695991, 6.884845, 3.51743], [7.698325, 4.337327, 4.158829], [1.908714, 6.040765, 14.346239], [3.838071, 7.761069, 13.145209], [7.681361, 5.224614, 12.472252], [1.915032, 6.911845, 11.614304], [1.916203, 4.374855, 10.681749], [7.682782, 6.069316, 9.8573], [1.916462, 7.763778, 9.032851], [1.917632, 5.226788, 8.100296], [3.839903, 6.914018, 7.242348], [7.683193, 4.377563, 6.569391], [1.92395, 6.097868, 5.368361]]}, "relaxed_by_dft_angstrom": {"symbols": ["Ir", "Ir", "Ir", "Ir", "Ir", "Ir", "Ir", "Ir", "Ir", "Ir", "Ir", "Ir", "Ir", "Ir", "Ir", "Ir", "Ir", "Ir", "Ir", "Ir", "Ir", "Ir", "Ir", "Ir", "Ir", "Ir", "Ir", "Ir", "Ir", "Ir", "Ir", "Ir", "Ir", "Ir", "Ir", "Ir", "Ir", "Ir", "Ir", "Ir", "Ir", "Ir", "Ir", "Ir", "Ir", "Ir", "Ir", "Ir", "Ir", "Ir", "Ir", "Ir", "Ir", "Ir", "Ir", "Ir", "Ir", "Ir", "Ir", "Ir", "Ir", "Ir", "Ir", "Ir", "Ir", "Ir", "Ir", "Ir", "Ir", "Ir", "Ir", "Ir", "Ir", "Ir", "Ir", "Ir", "Ir", "Ir", "Ir", "Ir", "Ir", "Ir", "Ir", "Ir", "Ir", "Ir", "Ir", "Ir"], "cell": [[7.6886, 0.0, 0.0], [0.0, 8.596116, 0.0], [1.890114, -0.787977, 19.69206]], "positions": [[5.74507, 3.507151, 15.552543], [5.747005, 0.956034, 16.211395], [3.823816, 2.675228, 17.130633], [3.823173, 0.119091, 18.03017], [5.745044, 1.812595, 18.803664], [9.588914, -0.771759, 19.70333], [1.93192, 1.729922, 0.910936], [3.853791, 3.423425, 1.68443], [3.853148, 0.867288, 2.583967], [1.929959, 2.586482, 3.503205], [1.931894, 0.035366, 4.162057], [3.831095, 1.735178, 14.336162], [5.760134, 3.450643, 13.148311], [1.9144, 0.919624, 12.457436], [3.837119, 2.622709, 11.604818], [3.838188, 0.066675, 10.683471], [1.916332, 1.771258, 9.8573], [3.838776, 3.475842, 9.031129], [3.839846, 0.919807, 8.109782], [5.762564, 2.622892, 7.257164], [1.91683, 0.091873, 6.566289], [3.84587, 1.807338, 5.378438], [7.66722, 7.805209, 15.552543], [7.669155, 5.254092, 16.211395], [5.745966, 6.973286, 17.130633], [5.745323, 4.417149, 18.03017], [7.667194, 6.110653, 18.803664], [3.822464, 3.526299, 19.70333], [3.85407, 6.02798, 0.910936], [5.775941, 7.721483, 1.68443], [5.775298, 5.165346, 2.583967], [3.852109, 6.88454, 3.503205], [3.854044, 4.333424, 4.162057], [5.753245, 6.033236, 14.336162], [7.682284, 7.748701, 13.148311], [3.83655, 5.217682, 12.457436], [5.759269, 6.920767, 11.604818], [5.760338, 4.364733, 10.683471], [3.838482, 6.069316, 9.8573], [5.760926, 7.7739, 9.031129], [5.761996, 5.217865, 8.109782], [7.684714, 6.92095, 7.257164], [3.83898, 4.389931, 6.566289], [5.76802, 6.105396, 5.378438], [1.90077, 3.507151, 15.552543], [1.902705, 0.956034, 16.211395], [7.668116, 2.675228, 17.130633], [7.667473, 0.119091, 18.03017], [1.900744, 1.812595, 18.803664], [5.744614, -0.771759, 19.70333], [5.77622, 1.729922, 0.910936], [7.698091, 3.423425, 1.68443], [7.697448, 0.867288, 2.583967], [5.774259, 2.586482, 3.503205], [5.776194, 0.035366, 4.162057], [7.675395, 1.735178, 14.336162], [1.915834, 3.450643, 13.148311], [5.7587, 0.919624, 12.457436], [7.681419, 2.622709, 11.604818], [7.682488, 0.066675, 10.683471], [5.760632, 1.771258, 9.8573], [7.683076, 3.475842, 9.031129], [7.684146, 0.919807, 8.109782], [1.918264, 2.622892, 7.257164], [5.76113, 0.091873, 6.566289], [7.69017, 1.807338, 5.378438], [3.82292, 7.805209, 15.552543], [3.824855, 5.254092, 16.211395], [1.901666, 6.973286, 17.130633], [1.901023, 4.417149, 18.03017], [3.822894, 6.110653, 18.803664], [7.666764, 3.526299, 19.70333], [7.69837, 6.02798, 0.910936], [1.931641, 7.721483, 1.68443], [1.930998, 5.165346, 2.583967], [7.696409, 6.88454, 3.503205], [7.698344, 4.333424, 4.162057], [1.908945, 6.033236, 14.336162], [3.837984, 7.748701, 13.148311], [7.68085, 5.217682, 12.457436], [1.914969, 6.920767, 11.604818], [1.916038, 4.364733, 10.683471], [7.682782, 6.069316, 9.8573], [1.916626, 7.7739, 9.031129], [1.917696, 5.217865, 8.109782], [3.840414, 6.92095, 7.257164], [7.68328, 4.389931, 6.566289], [1.92372, 6.105396, 5.378438]]}}, {"cell": "Σ5(210) tilt boundary with one Br", "site": "in place of one Ir, 0.6 Å from site 3, 4 neighbours at 2.51–2.54 Å and the next at 3.04", "energy_from_the_grain_eV": -2.271, "k_mesh": [4, 4, 2], "energy_eV": -1042314.7213078415, "stress_GPa": [[2.5894, -0.3751, -0.1058], [-0.3751, 2.73, -0.4203], [-0.1058, -0.4203, -3.5687]], "total_site_moment_bohr_magnetons": 0.0, "start_made_by": "relaxation in the learned potential PET-OMat", "start_angstrom": {"symbols": ["Ir", "Ir", "Ir", "Ir", "Ir", "Ir", "Ir", "Ir", "Ir", "Ir", "Ir", "Ir", "Ir", "Ir", "Ir", "Ir", "Ir", "Ir", "Ir", "Ir", "Ir", "Ir", "Ir", "Ir", "Ir", "Ir", "Ir", "Ir", "Ir", "Ir", "Ir", "Ir", "Ir", "Ir", "Ir", "Ir", "Ir", "Ir", "Ir", "Ir", "Ir", "Ir", "Ir", "Ir", "Ir", "Ir", "Ir", "Ir", "Ir", "Ir", "Ir", "Ir", "Ir", "Ir", "Ir", "Ir", "Ir", "Ir", "Ir", "Ir", "Ir", "Ir", "Ir", "Ir", "Ir", "Ir", "Ir", "Ir", "Ir", "Ir", "Ir", "Ir", "Ir", "Ir", "Ir", "Ir", "Ir", "Ir", "Ir", "Ir", "Ir", "Ir", "Ir", "Ir", "Ir", "Ir", "Ir", "Br"], "cell": [[7.6886, 0.0, 0.0], [0.0, 8.596116, 0.0], [1.890114, -0.787977, 19.69206]], "positions": [[5.750015, 3.517014, 15.554099], [5.754961, 0.961942, 16.209437], [3.830698, 2.682093, 17.126786], [3.829216, 0.127248, 18.024301], [5.753047, 1.818649, 18.792098], [9.593702, -0.762567, 19.698019], [1.936879, 1.736278, 0.898733], [3.859184, 3.439733, 1.665233], [3.879382, 0.895299, 2.55592], [1.939299, 2.654459, 3.49001], [1.969032, 0.149595, 4.129279], [3.8362, 1.732086, 14.339898], [5.762348, 3.426183, 13.161795], [1.918463, 0.89754, 12.480819], [3.841408, 2.598859, 11.62948], [3.838141, 0.048993, 10.706459], [1.918162, 1.748665, 9.88173], [3.842253, 3.463805, 9.065285], [3.86255, 0.919153, 8.152267], [5.75528, 2.595894, 7.30133], [1.951892, 0.167611, 6.604744], [3.836095, 1.806131, 5.380711], [7.673954, 7.811373, 15.554651], [7.675498, 5.259688, 16.211165], [5.750764, 6.97917, 17.12695], [5.752842, 4.426587, 18.018267], [7.67291, 6.11842, 18.792011], [3.828, 3.523305, 19.669181], [3.855935, 6.037585, 0.883399], [5.79583, 7.739182, 1.662254], [5.777274, 5.163016, 2.54958], [3.901107, 6.904707, 3.405817], [3.881733, 4.355282, 4.163723], [5.757728, 6.032721, 14.343037], [7.688828, 7.730614, 13.158719], [3.840517, 5.197174, 12.492065], [5.762747, 6.896858, 11.635964], [5.76464, 4.344908, 10.712755], [3.838741, 6.046709, 9.899962], [5.776952, 7.762455, 9.071226], [5.759008, 5.187883, 8.153379], [7.639204, 6.897405, 7.346164], [3.865515, 4.373263, 6.571496], [5.709157, 6.093854, 5.38349], [1.908531, 3.517403, 15.553782], [1.908987, 0.961513, 16.209048], [7.674341, 2.680893, 17.122892], [7.672421, 0.127192, 18.019864], [1.906583, 1.817802, 18.786078], [5.747662, -0.760701, 19.692212], [5.784904, 1.742098, 0.882989], [7.708708, 3.435127, 1.653694], [7.687346, 0.897823, 2.575735], [5.767477, 2.584051, 3.474524], [5.773278, 0.045638, 4.167768], [7.680775, 1.730119, 14.337313], [1.91987, 3.424753, 13.160708], [5.759844, 0.897586, 12.485622], [7.685242, 2.595658, 11.636689], [7.684608, 0.046232, 10.699987], [5.765816, 1.751213, 9.897023], [7.689531, 3.457545, 9.074657], [7.672599, 0.920448, 8.130791], [1.924977, 2.658423, 7.290694], [5.756253, 0.064361, 6.573433], [7.709247, 1.806848, 5.377392], [3.829163, 7.815278, 15.556623], [3.831478, 5.261343, 16.210602], [1.909605, 6.980164, 17.12768], [1.906021, 4.427674, 18.018068], [3.828768, 6.120989, 18.802361], [7.673401, 3.534237, 19.687124], [7.710415, 6.034075, 0.882694], [1.939454, 7.729956, 1.693336], [1.939405, 5.141366, 2.535322], [7.647853, 6.88559, 3.429933], [7.647231, 4.300695, 4.160438], [1.913303, 6.033847, 14.346558], [3.836744, 7.726039, 13.16004], [7.683634, 5.198184, 12.493611], [1.917722, 6.903394, 11.619176], [1.91881, 4.336524, 10.727055], [7.689982, 6.043379, 9.899118], [1.920473, 7.752346, 9.038792], [1.923712, 5.169054, 8.167492], [3.88012, 6.916238, 7.367795], [7.631978, 4.324444, 6.577465], [1.585499, 6.502286, 5.377941]]}, "relaxed_by_dft_angstrom": {"symbols": ["Ir", "Ir", "Ir", "Ir", "Ir", "Ir", "Ir", "Ir", "Ir", "Ir", "Ir", "Ir", "Ir", "Ir", "Ir", "Ir", "Ir", "Ir", "Ir", "Ir", "Ir", "Ir", "Ir", "Ir", "Ir", "Ir", "Ir", "Ir", "Ir", "Ir", "Ir", "Ir", "Ir", "Ir", "Ir", "Ir", "Ir", "Ir", "Ir", "Ir", "Ir", "Ir", "Ir", "Ir", "Ir", "Ir", "Ir", "Ir", "Ir", "Ir", "Ir", "Ir", "Ir", "Ir", "Ir", "Ir", "Ir", "Ir", "Ir", "Ir", "Ir", "Ir", "Ir", "Ir", "Ir", "Ir", "Ir", "Ir", "Ir", "Ir", "Ir", "Ir", "Ir", "Ir", "Ir", "Ir", "Ir", "Ir", "Ir", "Ir", "Ir", "Ir", "Ir", "Ir", "Ir", "Ir", "Ir", "Br"], "cell": [[7.6886, 0.0, 0.0], [0.0, 8.596116, 0.0], [1.890114, -0.787977, 19.69206]], "positions": [[5.748708, 3.51516, 15.554505], [5.755559, 0.961851, 16.209534], [3.829736, 2.683473, 17.126346], [3.82844, 0.129893, 18.02275], [5.753116, 1.820316, 18.79731], [9.595364, -0.761821, 19.697771], [1.935768, 1.739067, 0.895705], [3.855758, 3.445809, 1.674986], [3.880042, 0.897371, 2.544882], [1.941343, 2.661107, 3.490286], [1.990501, 0.167118, 4.126986], [3.836355, 1.726858, 14.339742], [5.764779, 3.424038, 13.16303], [1.920936, 0.896868, 12.480924], [3.843508, 2.597644, 11.625481], [3.83925, 0.047309, 10.707692], [1.918758, 1.744279, 9.884508], [3.840776, 3.462701, 9.055513], [3.863671, 0.916475, 8.161216], [5.756599, 2.594519, 7.299564], [1.970265, 0.167791, 6.60612], [3.836125, 1.817852, 5.378292], [7.673612, 7.809623, 15.556443], [7.67326, 5.258954, 16.210426], [5.74891, 6.978868, 17.130383], [5.754514, 4.425504, 18.019899], [7.67437, 6.117212, 18.793216], [3.82848, 3.527985, 19.668537], [3.854905, 6.040176, 0.881799], [5.796843, 7.748037, 1.661169], [5.773502, 5.165452, 2.55096], [3.908837, 6.907731, 3.400545], [3.881632, 4.356174, 4.168629], [5.759021, 6.029018, 14.337194], [7.691742, 7.727481, 13.159245], [3.843694, 5.192076, 12.490647], [5.765637, 6.891748, 11.63577], [5.767855, 4.338829, 10.711333], [3.839107, 6.04278, 9.902013], [5.777771, 7.757979, 9.072088], [5.757866, 5.185214, 8.154603], [7.626536, 6.877815, 7.340689], [3.865396, 4.366348, 6.570047], [5.683716, 6.103632, 5.384221], [1.908176, 3.513589, 15.555327], [1.909093, 0.960689, 16.212384], [7.673812, 2.680768, 17.122813], [7.671396, 0.128755, 18.020657], [1.906908, 1.820114, 18.791212], [5.746387, -0.758884, 19.691562], [5.787778, 1.748087, 0.88017], [7.710508, 3.438727, 1.660667], [7.691783, 0.897803, 2.576094], [5.766332, 2.585413, 3.475077], [5.772372, 0.053339, 4.168105], [7.683546, 1.724214, 14.336974], [1.922568, 3.424215, 13.162051], [5.761118, 0.895341, 12.484477], [7.686808, 2.594063, 11.634571], [7.68851, 0.042928, 10.70017], [5.770525, 1.748193, 9.895747], [7.692294, 3.453306, 9.068873], [7.677949, 0.914803, 8.130302], [1.92881, 2.656791, 7.284887], [5.756702, 0.06587, 6.572437], [7.721625, 1.784722, 5.372313], [3.829547, 7.813717, 15.557848], [3.831795, 5.260554, 16.208846], [1.910413, 6.979881, 17.128837], [1.904607, 4.428353, 18.017764], [3.828743, 6.121334, 18.805074], [7.674446, 3.535578, 19.689637], [7.709694, 6.036648, 0.879075], [1.940205, 7.725569, 1.700751], [1.936442, 5.156684, 2.556466], [7.625723, 6.868582, 3.431045], [7.649352, 4.282928, 4.170397], [1.913077, 6.028389, 14.350826], [3.838901, 7.722549, 13.160802], [7.686428, 5.192918, 12.496212], [1.919687, 6.901033, 11.619493], [1.92106, 4.333874, 10.728135], [7.690573, 6.039958, 9.901301], [1.922888, 7.740005, 9.03513], [1.922355, 5.178553, 8.149145], [3.887188, 6.911748, 7.371446], [7.636542, 4.301115, 6.571286], [1.513637, 6.608821, 5.366421]]}}, {"cell": "Σ5(210) tilt boundary with one Br", "site": "in place of one Ir, 0.7 Å from site 4, 5 neighbours at 2.48–2.78 Å and the next at 3.06", "energy_from_the_grain_eV": -2.161, "k_mesh": [4, 4, 2], "energy_eV": -1042314.6385270776, "stress_GPa": [[2.8894, 0.0146, -0.1312], [0.0146, 3.0846, -0.0771], [-0.1312, -0.0771, -2.8334]], "total_site_moment_bohr_magnetons": 0.0, "start_made_by": "relaxation in the learned potential PET-OMat", "start_angstrom": {"symbols": ["Ir", "Ir", "Ir", "Ir", "Ir", "Ir", "Ir", "Ir", "Ir", "Ir", "Ir", "Ir", "Ir", "Ir", "Ir", "Ir", "Ir", "Ir", "Ir", "Ir", "Ir", "Ir", "Ir", "Ir", "Ir", "Ir", "Ir", "Ir", "Ir", "Ir", "Ir", "Ir", "Ir", "Ir", "Ir", "Ir", "Ir", "Ir", "Ir", "Ir", "Ir", "Ir", "Ir", "Ir", "Ir", "Br", "Ir", "Ir", "Ir", "Ir", "Ir", "Ir", "Ir", "Ir", "Ir", "Ir", "Ir", "Ir", "Ir", "Ir", "Ir", "Ir", "Ir", "Ir", "Ir", "Ir", "Ir", "Ir", "Ir", "Ir", "Ir", "Ir", "Ir", "Ir", "Ir", "Ir", "Ir", "Ir", "Ir", "Ir", "Ir", "Ir", "Ir", "Ir", "Ir", "Ir", "Ir", "Ir"], "cell": [[7.6886, 0.0, 0.0], [0.0, 8.596116, 0.0], [1.890114, -0.787977, 19.69206]], "positions": [[5.748821, 3.441328, 15.584263], [5.749151, 0.903087, 16.256634], [3.840177, 2.654909, 17.212144], [3.826999, 0.053572, 18.05245], [5.749016, 1.744255, 18.833512], [9.591876, -0.817374, 19.710214], [1.933445, 1.674141, 0.932062], [3.85743, 3.363971, 1.707456], [3.856729, 0.823375, 2.611801], [1.935437, 2.542543, 3.528517], [1.934711, -0.021367, 4.177138], [3.941737, 1.852492, 14.223481], [5.755446, 3.537185, 13.144877], [1.911437, 0.976753, 12.378919], [3.832907, 2.701285, 11.583198], [3.830511, 0.13298, 10.670896], [1.91232, 1.845949, 9.843558], [3.838089, 3.550366, 9.02448], [3.836823, 0.985535, 8.103584], [5.758891, 2.684477, 7.256819], [1.9112, 0.162388, 6.573775], [3.841916, 1.817705, 5.415518], [7.641336, 7.682099, 15.586874], [7.662329, 5.184999, 16.251539], [5.749508, 6.92232, 17.182253], [5.748868, 4.355719, 18.055755], [7.667615, 6.037333, 18.835334], [3.824199, 3.46867, 19.746154], [3.857877, 5.967738, 0.943793], [5.772793, 7.669426, 1.694696], [5.777393, 5.120285, 2.609997], [3.855659, 6.841882, 3.52489], [3.85865, 4.275783, 4.181685], [5.752018, 6.034744, 14.348485], [7.664533, 7.838827, 13.166139], [3.826351, 5.294455, 12.470756], [5.75587, 6.989185, 11.589428], [5.756066, 4.435397, 10.686148], [3.834385, 6.141205, 9.872353], [5.756898, 7.844691, 9.028145], [5.758452, 5.284554, 8.114099], [7.681968, 6.979696, 7.261729], [3.834863, 4.468105, 6.573936], [5.764689, 6.120685, 5.417597], [1.905107, 3.478042, 15.582497], [1.909196, 0.902014, 15.502122], [7.657207, 2.653593, 17.210577], [7.668889, 0.053547, 18.052792], [1.904004, 1.744847, 18.826223], [5.747679, -0.825361, 19.737123], [5.782757, 1.674207, 0.932276], [7.701656, 3.368984, 1.716724], [7.701594, 0.817887, 2.601452], [5.776515, 2.5427, 3.528454], [5.782752, -0.021196, 4.175932], [7.562993, 1.849309, 14.229986], [1.911822, 3.523449, 13.155591], [5.755231, 0.972087, 12.423904], [7.678557, 2.700951, 11.584138], [7.682181, 0.133081, 10.671072], [5.756267, 1.839477, 9.851045], [7.675622, 3.549785, 9.026057], [7.678748, 0.985955, 8.104341], [1.914375, 2.685382, 7.257602], [5.756651, 0.161378, 6.572286], [7.686593, 1.817619, 5.415509], [3.857376, 7.680246, 15.58681], [3.837632, 5.184146, 16.251964], [1.904569, 6.883467, 17.183908], [1.904093, 4.324268, 18.06928], [3.829958, 6.037366, 18.835081], [7.671274, 3.468717, 19.745849], [7.702261, 5.973435, 0.944181], [1.94233, 7.669626, 1.694822], [1.936714, 5.120038, 2.609607], [7.700383, 6.844216, 3.520819], [7.70345, 4.276613, 4.174465], [1.906222, 6.012001, 14.4042], [3.847228, 7.839307, 13.166012], [7.684068, 5.294336, 12.470853], [1.911604, 6.996541, 11.608854], [1.912151, 4.438923, 10.68086], [7.678565, 6.140995, 9.872549], [1.912691, 7.838525, 9.024858], [1.912822, 5.281386, 8.114832], [3.835393, 6.980846, 7.262383], [7.677332, 4.466704, 6.571188], [1.918926, 6.119152, 5.417576]]}, "relaxed_by_dft_angstrom": {"symbols": ["Ir", "Ir", "Ir", "Ir", "Ir", "Ir", "Ir", "Ir", "Ir", "Ir", "Ir", "Ir", "Ir", "Ir", "Ir", "Ir", "Ir", "Ir", "Ir", "Ir", "Ir", "Ir", "Ir", "Ir", "Ir", "Ir", "Ir", "Ir", "Ir", "Ir", "Ir", "Ir", "Ir", "Ir", "Ir", "Ir", "Ir", "Ir", "Ir", "Ir", "Ir", "Ir", "Ir", "Ir", "Ir", "Br", "Ir", "Ir", "Ir", "Ir", "Ir", "Ir", "Ir", "Ir", "Ir", "Ir", "Ir", "Ir", "Ir", "Ir", "Ir", "Ir", "Ir", "Ir", "Ir", "Ir", "Ir", "Ir", "Ir", "Ir", "Ir", "Ir", "Ir", "Ir", "Ir", "Ir", "Ir", "Ir", "Ir", "Ir", "Ir", "Ir", "Ir", "Ir", "Ir", "Ir", "Ir", "Ir"], "cell": [[7.6886, 0.0, 0.0], [0.0, 8.596116, 0.0], [1.890114, -0.787977, 19.69206]], "positions": [[5.748312, 3.419162, 15.58763], [5.747609, 0.880847, 16.263275], [3.842496, 2.629562, 17.218662], [3.82109, 0.028275, 18.041906], [5.746317, 1.717786, 18.836107], [9.58998, -0.832864, 19.70748], [1.928901, 1.654754, 0.923543], [3.855045, 3.342998, 1.703732], [3.853486, 0.810208, 2.60925], [1.931662, 2.528231, 3.529419], [1.934167, -0.041626, 4.178766], [3.942318, 1.877801, 14.20274], [5.757465, 3.537566, 13.133379], [1.913664, 0.996058, 12.382723], [3.831938, 2.720483, 11.575475], [3.832426, 0.151727, 10.672714], [1.915794, 1.865312, 9.842662], [3.840953, 3.571012, 9.018218], [3.839966, 1.007348, 8.095257], [5.760849, 2.701436, 7.253693], [1.912808, 0.184295, 6.573238], [3.844507, 1.820897, 5.426388], [7.630403, 7.638767, 15.583917], [7.65549, 5.164419, 16.252324], [5.747596, 6.90022, 17.188226], [5.746638, 4.340244, 18.051754], [7.670709, 6.014823, 18.835297], [3.823636, 3.450853, 19.751239], [3.855694, 5.946749, 0.944071], [5.771421, 7.650538, 1.693783], [5.774595, 5.105832, 2.614419], [3.852614, 6.8248, 3.53034], [3.855414, 4.254481, 4.185741], [5.752149, 5.997247, 14.349882], [7.671824, 7.863498, 13.173043], [3.82732, 5.314213, 12.469938], [5.757982, 7.008622, 11.591499], [5.758677, 4.461436, 10.686545], [3.83811, 6.160475, 9.871444], [5.759038, 7.867731, 9.026244], [5.760933, 5.306291, 8.112097], [7.68529, 6.9965, 7.261171], [3.837683, 4.488551, 6.572102], [5.765558, 6.132148, 5.42921], [1.902097, 3.479165, 15.581893], [1.910499, 0.998122, 15.497487], [7.651941, 2.628687, 17.217932], [7.671906, 0.02834, 18.04228], [1.902177, 1.72261, 18.833268], [5.745479, -0.84858, 19.74366], [5.781601, 1.654325, 0.923823], [7.698873, 3.348503, 1.728307], [7.699636, 0.801103, 2.601915], [5.774035, 2.528339, 3.530112], [5.777422, -0.039454, 4.178126], [7.56764, 1.878146, 14.206942], [1.913824, 3.554289, 13.14921], [5.757473, 0.985299, 12.416206], [7.683398, 2.719689, 11.575376], [7.685013, 0.152537, 10.673335], [5.758007, 1.860002, 9.846364], [7.678224, 3.569567, 9.020949], [7.680917, 1.008356, 8.099613], [1.916739, 2.701129, 7.261484], [5.762676, 0.17914, 6.571763], [7.685689, 1.828347, 5.432511], [3.864757, 7.636878, 15.584047], [3.840191, 5.163621, 16.251931], [1.902789, 6.865462, 17.166826], [1.902287, 4.293952, 18.078011], [3.822224, 6.014869, 18.835263], [7.667848, 3.450343, 19.751107], [7.69924, 5.953139, 0.945356], [1.938647, 7.650709, 1.692829], [1.934166, 5.105617, 2.613186], [7.696818, 6.829234, 3.522371], [7.700812, 4.259852, 4.179998], [1.905656, 6.02051, 14.434588], [3.845908, 7.863569, 13.172998], [7.687294, 5.314633, 12.470153], [1.913745, 7.023832, 11.603393], [1.914754, 4.464405, 10.679519], [7.679373, 6.160415, 9.872497], [1.915397, 7.85691, 9.020091], [1.915354, 5.303656, 8.112543], [3.836576, 6.995241, 7.261641], [7.681615, 4.489475, 6.571061], [1.919583, 6.132254, 5.433231]]}}, {"cell": "Σ5(210) tilt boundary with one Br", "site": "in place of one Ir, 0.7 Å from site 1, 4 neighbours at 2.35–2.55 Å and the next at 2.78", "energy_from_the_grain_eV": -1.937, "k_mesh": [4, 4, 2], "energy_eV": -1042314.4326027555, "stress_GPa": [[2.7734, -0.0082, -0.1092], [-0.0082, 2.3976, -0.4741], [-0.1092, -0.4741, -2.1116]], "total_site_moment_bohr_magnetons": 0.0, "start_made_by": "relaxation in the learned potential PET-OMat", "start_angstrom": {"symbols": ["Ir", "Ir", "Ir", "Ir", "Ir", "Ir", "Ir", "Ir", "Ir", "Ir", "Ir", "Ir", "Ir", "Ir", "Ir", "Ir", "Ir", "Ir", "Ir", "Ir", "Ir", "Ir", "Br", "Ir", "Ir", "Ir", "Ir", "Ir", "Ir", "Ir", "Ir", "Ir", "Ir", "Ir", "Ir", "Ir", "Ir", "Ir", "Ir", "Ir", "Ir", "Ir", "Ir", "Ir", "Ir", "Ir", "Ir", "Ir", "Ir", "Ir", "Ir", "Ir", "Ir", "Ir", "Ir", "Ir", "Ir", "Ir", "Ir", "Ir", "Ir", "Ir", "Ir", "Ir", "Ir", "Ir", "Ir", "Ir", "Ir", "Ir", "Ir", "Ir", "Ir", "Ir", "Ir", "Ir", "Ir", "Ir", "Ir", "Ir", "Ir", "Ir", "Ir", "Ir", "Ir", "Ir", "Ir", "Ir"], "cell": [[7.6886, 0.0, 0.0], [0.0, 8.596116, 0.0], [1.890114, -0.787977, 19.69206]], "positions": [[5.738333, 3.6063, 15.564863], [5.639647, 1.064048, 16.281962], [3.824969, 2.785263, 17.185426], [3.824228, 0.204099, 18.063568], [5.746266, 1.903697, 18.84731], [9.585667, -0.694516, 19.717177], [1.933085, 1.810442, 0.930491], [3.856988, 3.509308, 1.715366], [3.852762, 0.936943, 2.60522], [1.931822, 2.65402, 3.520611], [1.932514, 0.123456, 4.174204], [3.833074, 1.674092, 14.243423], [5.732956, 3.353694, 13.137941], [1.904281, 0.818691, 12.453186], [3.835651, 2.515214, 11.600628], [3.836528, -0.042605, 10.695294], [1.909479, 1.665347, 9.852555], [3.836848, 3.366306, 9.031264], [3.838191, 0.820651, 8.118317], [5.763966, 2.52938, 7.261123], [1.90858, -0.018751, 6.571457], [3.847894, 1.795193, 5.358147], [7.670999, 8.391558, 15.369324], [7.668969, 5.306379, 16.259845], [5.733164, 7.022216, 17.149481], [5.751822, 4.497245, 18.050295], [7.668101, 6.213531, 18.781908], [3.823193, 3.605453, 19.732869], [3.846751, 6.118499, 0.915246], [5.777358, 7.796279, 1.706396], [5.776498, 5.242318, 2.60362], [3.854025, 6.951644, 3.515556], [3.851886, 4.423747, 4.172902], [5.718071, 5.934997, 14.267592], [7.679742, 7.573175, 13.164406], [3.834779, 5.12392, 12.424605], [5.751832, 6.811241, 11.608592], [5.756218, 4.254712, 10.677623], [3.83688, 5.962686, 9.842543], [5.754312, 7.671295, 9.040472], [5.759804, 5.119377, 8.115618], [7.682533, 6.830165, 7.262305], [3.835811, 4.277197, 6.566658], [5.769506, 6.0962, 5.351532], [1.909316, 3.6091, 15.565935], [2.012318, 1.065161, 16.279144], [7.669242, 2.745264, 17.149244], [7.668479, 0.205613, 18.090137], [1.901602, 1.903353, 18.846711], [5.75023, -0.694328, 19.717396], [5.777485, 1.81389, 0.93341], [7.697308, 3.508904, 1.715542], [7.700237, 0.936893, 2.604757], [5.775206, 2.649819, 3.503647], [5.777112, 0.117748, 4.171753], [7.677161, 2.048194, 14.332158], [1.938552, 3.352113, 13.139227], [5.765714, 0.818974, 12.453248], [7.679622, 2.521925, 11.605115], [7.680543, -0.058538, 10.713746], [5.763792, 1.665682, 9.852176], [7.681492, 3.370594, 9.031112], [7.682128, 0.808179, 8.141735], [1.913746, 2.528655, 7.263055], [5.763775, -0.015716, 6.569674], [7.69134, 1.795713, 5.353336], [3.824354, 7.874122, 15.563938], [3.826714, 5.322018, 16.199322], [1.916654, 7.022615, 17.149185], [1.897488, 4.497296, 18.050303], [3.824188, 6.18918, 18.840341], [7.668186, 3.607788, 19.726988], [7.70858, 6.118684, 0.915296], [1.933118, 7.810842, 1.714702], [1.932242, 5.238328, 2.598674], [7.697243, 6.951218, 3.515402], [7.701872, 4.42354, 4.173046], [1.945096, 5.93527, 14.266475], [3.835593, 7.633979, 13.162224], [7.679414, 5.096917, 12.441962], [1.919303, 6.810912, 11.608651], [1.916056, 4.254452, 10.678346], [7.680805, 5.961696, 9.847908], [1.91992, 7.670831, 9.042145], [1.916133, 5.119751, 8.115991], [3.83927, 6.831536, 7.258108], [7.680705, 4.277754, 6.567236], [1.925523, 6.095927, 5.358355]]}, "relaxed_by_dft_angstrom": {"symbols": ["Ir", "Ir", "Ir", "Ir", "Ir", "Ir", "Ir", "Ir", "Ir", "Ir", "Ir", "Ir", "Ir", "Ir", "Ir", "Ir", "Ir", "Ir", "Ir", "Ir", "Ir", "Ir", "Br", "Ir", "Ir", "Ir", "Ir", "Ir", "Ir", "Ir", "Ir", "Ir", "Ir", "Ir", "Ir", "Ir", "Ir", "Ir", "Ir", "Ir", "Ir", "Ir", "Ir", "Ir", "Ir", "Ir", "Ir", "Ir", "Ir", "Ir", "Ir", "Ir", "Ir", "Ir", "Ir", "Ir", "Ir", "Ir", "Ir", "Ir", "Ir", "Ir", "Ir", "Ir", "Ir", "Ir", "Ir", "Ir", "Ir", "Ir", "Ir", "Ir", "Ir", "Ir", "Ir", "Ir", "Ir", "Ir", "Ir", "Ir", "Ir", "Ir", "Ir", "Ir", "Ir", "Ir", "Ir", "Ir"], "cell": [[7.6886, 0.0, 0.0], [0.0, 8.596116, 0.0], [1.890114, -0.787977, 19.69206]], "positions": [[5.742062, 3.59674, 15.56616], [5.642717, 1.050521, 16.296277], [3.823423, 2.776625, 17.169098], [3.822699, 0.200131, 18.064687], [5.744368, 1.907925, 18.857616], [9.583622, -0.689626, 19.717581], [1.932273, 1.819997, 0.933159], [3.85618, 3.519974, 1.721839], [3.853027, 0.94571, 2.609888], [1.931941, 2.657645, 3.52038], [1.931712, 0.134304, 4.175631], [3.835138, 1.665983, 14.239907], [5.729507, 3.360479, 13.131025], [1.910988, 0.816787, 12.451188], [3.836229, 2.515449, 11.602475], [3.837683, -0.044691, 10.696576], [1.911204, 1.657288, 9.853967], [3.837688, 3.353803, 9.031681], [3.838102, 0.811256, 8.122035], [5.763361, 2.522743, 7.255309], [1.910941, -0.033977, 6.573226], [3.848244, 1.79194, 5.344458], [7.667214, 8.434928, 15.332482], [7.667796, 5.299287, 16.270016], [5.733883, 7.01551, 17.151616], [5.751341, 4.502181, 18.048842], [7.667805, 6.215764, 18.794256], [3.822669, 3.604977, 19.732555], [3.843353, 6.126324, 0.915612], [5.77571, 7.804729, 1.712391], [5.775779, 5.249485, 2.604768], [3.854592, 6.9582, 3.513536], [3.851029, 4.439368, 4.174373], [5.712913, 5.93902, 14.267726], [7.681121, 7.585493, 13.145485], [3.835528, 5.118489, 12.433932], [5.753161, 6.798046, 11.620486], [5.757306, 4.252416, 10.674274], [3.837243, 5.955782, 9.843869], [5.753397, 7.658606, 9.046125], [5.760382, 5.111259, 8.118985], [7.682241, 6.82174, 7.256628], [3.837892, 4.260564, 6.566149], [5.773429, 6.097976, 5.330164], [1.905596, 3.600787, 15.567077], [2.005224, 1.052316, 16.292604], [7.668848, 2.744179, 17.155495], [7.667504, 0.212117, 18.09121], [1.901751, 1.907153, 18.857695], [5.750219, -0.689064, 19.71813], [5.776769, 1.822181, 0.932051], [7.695916, 3.519597, 1.722425], [7.698199, 0.946417, 2.611105], [5.773023, 2.658197, 3.506319], [5.776396, 0.13134, 4.174452], [7.678538, 2.085385, 14.335829], [1.944088, 3.359192, 13.132264], [5.761585, 0.81728, 12.450523], [7.680974, 2.517617, 11.60772], [7.681369, -0.057754, 10.705434], [5.764004, 1.657732, 9.852352], [7.682432, 3.355803, 9.035249], [7.683213, 0.802979, 8.1401], [1.915144, 2.522891, 7.256323], [5.763225, -0.032343, 6.572231], [7.694896, 1.795504, 5.328814], [3.82366, 7.869374, 15.569387], [3.826032, 5.315037, 16.194813], [1.913283, 7.01522, 17.150365], [1.895509, 4.502185, 18.049387], [3.822732, 6.187405, 18.851179], [7.666942, 3.613463, 19.7289], [7.709803, 6.126747, 0.91557], [1.932248, 7.82045, 1.717985], [1.931181, 5.248154, 2.605112], [7.69442, 6.95769, 3.511569], [7.701454, 4.439789, 4.174569], [1.953107, 5.941591, 14.267771], [3.836972, 7.637519, 13.15938], [7.680736, 5.100406, 12.443066], [1.919236, 6.798331, 11.620947], [1.917314, 4.252341, 10.674699], [7.682037, 5.953296, 9.844225], [1.922057, 7.65756, 9.04636], [1.916566, 5.112291, 8.117375], [3.841113, 6.821558, 7.254192], [7.679943, 4.261215, 6.567231], [1.926689, 6.097673, 5.33786]]}}, {"cell": "clean Σ9(221) tilt boundary", "k_mesh": [4, 4, 2], "energy_eV": -1147066.0286513057, "stress_GPa": [[1.8334, -0.0, -0.0], [-0.0, 0.2645, -0.0], [-0.0, -0.0, -0.5815]], "total_site_moment_bohr_magnetons": 0.0, "start_made_by": "relaxation in the learned potential PET-OMat", "start_angstrom": {"symbols": ["Ir", "Ir", "Ir", "Ir", "Ir", "Ir", "Ir", "Ir", "Ir", "Ir", "Ir", "Ir", "Ir", "Ir", "Ir", "Ir", "Ir", "Ir", "Ir", "Ir", "Ir", "Ir", "Ir", "Ir", "Ir", "Ir", "Ir", "Ir", "Ir", "Ir", "Ir", "Ir", "Ir", "Ir", "Ir", "Ir", "Ir", "Ir", "Ir", "Ir", "Ir", "Ir", "Ir", "Ir", "Ir", "Ir", "Ir", "Ir", "Ir", "Ir", "Ir", "Ir", "Ir", "Ir", "Ir", "Ir", "Ir", "Ir", "Ir", "Ir", "Ir", "Ir", "Ir", "Ir", "Ir", "Ir", "Ir", "Ir", "Ir", "Ir", "Ir", "Ir", "Ir", "Ir", "Ir", "Ir", "Ir", "Ir", "Ir", "Ir", "Ir", "Ir", "Ir", "Ir", "Ir", "Ir", "Ir", "Ir", "Ir", "Ir", "Ir", "Ir", "Ir", "Ir", "Ir", "Ir"], "cell": [[8.154992, 0.0, -0.0], [-0.0, 8.154992, -0.0], [0.0, 0.0, 21.099792]], "positions": [[0.678684, 7.547526, 16.382604], [2.037849, 1.568102, 17.001145], [0.678684, 3.905621, 17.550378], [2.037849, 6.122814, 18.220064], [0.678684, 0.233562, 18.90288], [2.037849, 2.520916, 19.515899], [0.678684, 4.768518, 20.141892], [2.037849, 7.015633, 20.797578], [0.678684, 1.164961, 0.329285], [2.037849, 3.412075, 0.98497], [0.678684, 5.659678, 1.610963], [2.037849, 7.947032, 2.223982], [0.678684, 2.05778, 2.906798], [2.037849, 4.274973, 3.576485], [0.678684, 6.612492, 4.125717], [2.037849, 0.633068, 4.744258], [2.037849, 3.47003, 15.294155], [0.678684, 5.645598, 14.675613], [2.037849, 7.983117, 14.126381], [0.678684, 2.045318, 13.456694], [2.037849, 4.311058, 12.773879], [0.678684, 6.598411, 12.160859], [2.037849, 0.691023, 11.534866], [0.678684, 2.938137, 10.879181], [2.037849, 5.242457, 10.247682], [0.678684, 7.489571, 9.591996], [2.037849, 1.582182, 8.966003], [0.678684, 3.869536, 8.352984], [2.037849, 6.135276, 7.670168], [0.678684, 0.197477, 7.000481], [2.037849, 2.534996, 6.451249], [0.678684, 4.710563, 5.832708], [3.397014, 7.547526, 16.382604], [4.75618, 1.568102, 17.001145], [3.397014, 3.905621, 17.550378], [4.75618, 6.122814, 18.220064], [3.397014, 0.233562, 18.90288], [4.75618, 2.520916, 19.515899], [3.397014, 4.768518, 20.141892], [4.75618, 7.015633, 20.797578], [3.397014, 1.164961, 0.329285], [4.75618, 3.412075, 0.98497], [3.397014, 5.659678, 1.610963], [4.75618, 7.947032, 2.223982], [3.397014, 2.05778, 2.906798], [4.75618, 4.274973, 3.576485], [3.397014, 6.612492, 4.125717], [4.75618, 0.633068, 4.744258], [4.75618, 3.47003, 15.294155], [3.397014, 5.645598, 14.675613], [4.75618, 7.983117, 14.126381], [3.397014, 2.045318, 13.456694], [4.75618, 4.311058, 12.773879], [3.397014, 6.598411, 12.160859], [4.75618, 0.691023, 11.534866], [3.397014, 2.938137, 10.879181], [4.75618, 5.242457, 10.247682], [3.397014, 7.489571, 9.591996], [4.75618, 1.582182, 8.966003], [3.397014, 3.869536, 8.352984], [4.75618, 6.135276, 7.670168], [3.397014, 0.197477, 7.000481], [4.75618, 2.534996, 6.451249], [3.397014, 4.710563, 5.832708], [6.115345, 7.547526, 16.382604], [7.47451, 1.568102, 17.001145], [6.115345, 3.905621, 17.550378], [7.47451, 6.122814, 18.220064], [6.115345, 0.233562, 18.90288], [7.47451, 2.520916, 19.515899], [6.115345, 4.768518, 20.141892], [7.47451, 7.015633, 20.797578], [6.115345, 1.164961, 0.329285], [7.47451, 3.412075, 0.98497], [6.115345, 5.659678, 1.610963], [7.47451, 7.947032, 2.223982], [6.115345, 2.05778, 2.906798], [7.47451, 4.274973, 3.576485], [6.115345, 6.612492, 4.125717], [7.47451, 0.633068, 4.744258], [7.47451, 3.47003, 15.294155], [6.115345, 5.645598, 14.675613], [7.47451, 7.983117, 14.126381], [6.115345, 2.045318, 13.456694], [7.47451, 4.311058, 12.773879], [6.115345, 6.598411, 12.160859], [7.47451, 0.691023, 11.534866], [6.115345, 2.938137, 10.879181], [7.47451, 5.242457, 10.247682], [6.115345, 7.489571, 9.591996], [7.47451, 1.582182, 8.966003], [6.115345, 3.869536, 8.352984], [7.47451, 6.135276, 7.670168], [6.115345, 0.197477, 7.000481], [7.47451, 2.534996, 6.451249], [6.115345, 4.710563, 5.832708]]}, "relaxed_by_dft_angstrom": {"symbols": ["Ir", "Ir", "Ir", "Ir", "Ir", "Ir", "Ir", "Ir", "Ir", "Ir", "Ir", "Ir", "Ir", "Ir", "Ir", "Ir", "Ir", "Ir", "Ir", "Ir", "Ir", "Ir", "Ir", "Ir", "Ir", "Ir", "Ir", "Ir", "Ir", "Ir", "Ir", "Ir", "Ir", "Ir", "Ir", "Ir", "Ir", "Ir", "Ir", "Ir", "Ir", "Ir", "Ir", "Ir", "Ir", "Ir", "Ir", "Ir", "Ir", "Ir", "Ir", "Ir", "Ir", "Ir", "Ir", "Ir", "Ir", "Ir", "Ir", "Ir", "Ir", "Ir", "Ir", "Ir", "Ir", "Ir", "Ir", "Ir", "Ir", "Ir", "Ir", "Ir", "Ir", "Ir", "Ir", "Ir", "Ir", "Ir", "Ir", "Ir", "Ir", "Ir", "Ir", "Ir", "Ir", "Ir", "Ir", "Ir", "Ir", "Ir", "Ir", "Ir", "Ir", "Ir", "Ir", "Ir"], "cell": [[8.154992, 0.0, 0.0], [0.0, 8.154992, 0.0], [0.0, 0.0, 21.099792]], "positions": [[0.678684, 7.545888, 16.38492], [2.037849, 1.570684, 17.001406], [0.678684, 3.912919, 17.555837], [2.037849, 6.133328, 18.237597], [0.678684, 0.245421, 18.905398], [2.037849, 2.519576, 19.513213], [0.678684, 4.77002, 20.144828], [2.037849, 7.016906, 20.796733], [0.678684, 1.163688, 0.330129], [2.037849, 3.410573, 0.982035], [0.678684, 5.661018, 1.613649], [2.037849, 7.935173, 2.221464], [0.678684, 2.047265, 2.889265], [2.037849, 4.267675, 3.571025], [0.678684, 6.609909, 4.125457], [2.037849, 0.634706, 4.741943], [2.037849, 3.468392, 15.291839], [0.678684, 5.64818, 14.675353], [2.037849, 7.990415, 14.120921], [0.678684, 2.055832, 13.439161], [2.037849, 4.322917, 12.77136], [0.678684, 6.597072, 12.163545], [2.037849, 0.692524, 11.531931], [0.678684, 2.93941, 10.880025], [2.037849, 5.241184, 10.246837], [0.678684, 7.488069, 9.594932], [2.037849, 1.583522, 8.963317], [0.678684, 3.857677, 8.355502], [2.037849, 6.124761, 7.687701], [0.678684, 0.190179, 7.005941], [2.037849, 2.532413, 6.45151], [0.678684, 4.712202, 5.835024], [3.397014, 7.545888, 16.38492], [4.75618, 1.570684, 17.001406], [3.397014, 3.912919, 17.555837], [4.75618, 6.133328, 18.237597], [3.397014, 0.245421, 18.905398], [4.75618, 2.519576, 19.513213], [3.397014, 4.77002, 20.144828], [4.75618, 7.016906, 20.796733], [3.397014, 1.163688, 0.330129], [4.75618, 3.410573, 0.982035], [3.397014, 5.661018, 1.613649], [4.75618, 7.935173, 2.221464], [3.397014, 2.047265, 2.889265], [4.75618, 4.267675, 3.571025], [3.397014, 6.609909, 4.125457], [4.75618, 0.634706, 4.741943], [4.75618, 3.468392, 15.291839], [3.397014, 5.64818, 14.675353], [4.75618, 7.990415, 14.120921], [3.397014, 2.055832, 13.439161], [4.75618, 4.322917, 12.77136], [3.397014, 6.597072, 12.163545], [4.75618, 0.692524, 11.531931], [3.397014, 2.93941, 10.880025], [4.75618, 5.241184, 10.246837], [3.397014, 7.488069, 9.594932], [4.75618, 1.583522, 8.963317], [3.397014, 3.857677, 8.355502], [4.75618, 6.124761, 7.687701], [3.397014, 0.190179, 7.005941], [4.75618, 2.532413, 6.45151], [3.397014, 4.712202, 5.835024], [6.115345, 7.545888, 16.38492], [7.47451, 1.570684, 17.001406], [6.115345, 3.912919, 17.555837], [7.47451, 6.133328, 18.237597], [6.115345, 0.245421, 18.905398], [7.47451, 2.519576, 19.513213], [6.115345, 4.77002, 20.144828], [7.47451, 7.016906, 20.796733], [6.115345, 1.163688, 0.330129], [7.47451, 3.410573, 0.982035], [6.115345, 5.661018, 1.613649], [7.47451, 7.935173, 2.221464], [6.115345, 2.047265, 2.889265], [7.47451, 4.267675, 3.571025], [6.115345, 6.609909, 4.125457], [7.47451, 0.634706, 4.741943], [7.47451, 3.468392, 15.291839], [6.115345, 5.64818, 14.675353], [7.47451, 7.990415, 14.120921], [6.115345, 2.055832, 13.439161], [7.47451, 4.322917, 12.77136], [6.115345, 6.597072, 12.163545], [7.47451, 0.692524, 11.531931], [6.115345, 2.93941, 10.880025], [7.47451, 5.241184, 10.246837], [6.115345, 7.488069, 9.594932], [7.47451, 1.583522, 8.963317], [6.115345, 3.857677, 8.355502], [7.47451, 6.124761, 7.687701], [6.115345, 0.190179, 7.005941], [7.47451, 2.532413, 6.45151], [6.115345, 4.712202, 5.835024]]}}, {"cell": "Σ9(221) tilt boundary with one Br", "site": "in place of one Ir, 0.6 Å from site 2, with like sites only 2.72 Å apart, 5 neighbours at 2.45–2.83 Å and the next at 2.99", "energy_from_the_grain_eV": -1.908, "k_mesh": [4, 4, 2], "energy_eV": -1137906.9254123701, "stress_GPa": [[1.0505, -0.0437, 0.0564], [-0.0437, -1.113, -0.1708], [0.0564, -0.1708, -2.0825]], "total_site_moment_bohr_magnetons": 0.0, "start_made_by": "relaxation in the learned potential PET-OMat", "start_angstrom": {"symbols": ["Ir", "Ir", "Ir", "Ir", "Ir", "Ir", "Ir", "Ir", "Ir", "Ir", "Ir", "Ir", "Ir", "Ir", "Ir", "Ir", "Ir", "Ir", "Ir", "Ir", "Ir", "Ir", "Ir", "Ir", "Ir", "Ir", "Ir", "Ir", "Ir", "Ir", "Ir", "Ir", "Ir", "Ir", "Ir", "Ir", "Ir", "Ir", "Ir", "Ir", "Ir", "Ir", "Ir", "Ir", "Ir", "Ir", "Ir", "Ir", "Ir", "Ir", "Ir", "Ir", "Ir", "Ir", "Ir", "Ir", "Ir", "Ir", "Ir", "Ir", "Ir", "Ir", "Ir", "Ir", "Ir", "Ir", "Ir", "Ir", "Ir", "Ir", "Ir", "Ir", "Ir", "Ir", "Ir", "Ir", "Ir", "Ir", "Ir", "Ir", "Ir", "Br", "Ir", "Ir", "Ir", "Ir", "Ir", "Ir", "Ir", "Ir", "Ir", "Ir", "Ir", "Ir", "Ir", "Ir"], "cell": [[8.154992, 0.0, 0.0], [0.0, 8.154992, 0.0], [0.0, 0.0, 21.099792]], "positions": [[0.677361, 7.563429, 16.373815], [2.037183, 1.593995, 17.031491], [0.680174, 3.936954, 17.550064], [2.040072, 6.152733, 18.234814], [0.682859, 0.253543, 18.91914], [2.038657, 2.536097, 19.531221], [0.679246, 4.790076, 20.150918], [2.03893, 7.029165, 20.808175], [0.682875, 1.177178, 0.341648], [2.039215, 3.426857, 0.988548], [0.681349, 5.672222, 1.624673], [2.040335, 7.943073, 2.23124], [0.680884, 2.05885, 2.895479], [2.040744, 4.276992, 3.573641], [0.680345, 6.62007, 4.135198], [2.040247, 0.644169, 4.742049], [2.033987, 3.457079, 15.286359], [0.727847, 5.658298, 14.647073], [2.039731, 7.981076, 14.100547], [0.679345, 2.052788, 13.423064], [2.044375, 4.290834, 12.755215], [0.665271, 6.591196, 12.163644], [2.038242, 0.679032, 11.515175], [0.680215, 2.933592, 10.856742], [2.041367, 5.239743, 10.242744], [0.67892, 7.483255, 9.581604], [2.039645, 1.59246, 8.971904], [0.68136, 3.859542, 8.343639], [2.039687, 6.124117, 7.683707], [0.685254, 0.184727, 6.996261], [2.040439, 2.531252, 6.450999], [0.682354, 4.71067, 5.830975], [3.40065, 7.57295, 16.377863], [4.74786, 1.582458, 17.056355], [3.392942, 3.928131, 17.559682], [4.745771, 6.157478, 18.267388], [3.395646, 0.255266, 18.922247], [4.752422, 2.535937, 19.536551], [3.40001, 4.789615, 20.152857], [4.758785, 7.031424, 20.815215], [3.395304, 1.176605, 0.343592], [4.756331, 3.425404, 0.992852], [3.397584, 5.672617, 1.624267], [4.758668, 7.946526, 2.229101], [3.398022, 2.059149, 2.895749], [4.758756, 4.276806, 3.575467], [3.399702, 6.620066, 4.134966], [4.759888, 0.643499, 4.74309], [4.70178, 3.354968, 15.269188], [3.369432, 5.657491, 14.660098], [4.741696, 8.023574, 14.091173], [3.392282, 2.05073, 13.415591], [4.756122, 4.311681, 12.717323], [3.418362, 6.590643, 12.161251], [4.758327, 0.687589, 11.514292], [3.399707, 2.932297, 10.85496], [4.761448, 5.243344, 10.235342], [3.400144, 7.484294, 9.583889], [4.758542, 1.582769, 8.94514], [3.401015, 3.859134, 8.342365], [4.756465, 6.121575, 7.678317], [3.396601, 0.186059, 6.998519], [4.758805, 2.536317, 6.443293], [3.398186, 4.711018, 5.830816], [6.122382, 7.645713, 16.37364], [7.488882, 1.590535, 17.042477], [6.118878, 3.883104, 17.616215], [7.484836, 6.156647, 18.25883], [6.120412, 0.263736, 18.934743], [7.481583, 2.536578, 19.533502], [6.117254, 4.791, 20.160419], [7.477278, 7.030325, 20.815011], [6.117623, 1.177735, 0.343481], [7.477842, 3.425383, 0.991696], [6.117195, 5.672286, 1.624729], [7.477406, 7.946063, 2.229643], [6.117264, 2.05929, 2.894828], [7.477951, 4.276771, 3.574984], [6.117456, 6.619554, 4.136351], [7.474987, 0.64361, 4.742892], [7.50633, 3.414272, 15.26892], [5.995707, 5.509854, 15.210698], [7.497974, 8.008742, 14.096048], [6.120959, 2.071214, 13.416973], [7.488394, 4.320363, 12.729916], [6.119389, 6.592128, 12.152193], [7.477547, 0.686065, 11.516695], [6.120176, 2.935531, 10.870651], [7.475548, 5.243461, 10.23671], [6.117538, 7.491874, 9.574944], [7.477856, 1.582477, 8.946386], [6.119174, 3.856988, 8.34706], [7.477905, 6.121703, 7.677931], [6.118629, 0.189787, 7.013399], [7.477753, 2.535844, 6.443984], [6.118079, 4.711479, 5.831612]]}, "relaxed_by_dft_angstrom": {"symbols": ["Ir", "Ir", "Ir", "Ir", "Ir", "Ir", "Ir", "Ir", "Ir", "Ir", "Ir", "Ir", "Ir", "Ir", "Ir", "Ir", "Ir", "Ir", "Ir", "Ir", "Ir", "Ir", "Ir", "Ir", "Ir", "Ir", "Ir", "Ir", "Ir", "Ir", "Ir", "Ir", "Ir", "Ir", "Ir", "Ir", "Ir", "Ir", "Ir", "Ir", "Ir", "Ir", "Ir", "Ir", "Ir", "Ir", "Ir", "Ir", "Ir", "Ir", "Ir", "Ir", "Ir", "Ir", "Ir", "Ir", "Ir", "Ir", "Ir", "Ir", "Ir", "Ir", "Ir", "Ir", "Ir", "Ir", "Ir", "Ir", "Ir", "Ir", "Ir", "Ir", "Ir", "Ir", "Ir", "Ir", "Ir", "Ir", "Ir", "Ir", "Ir", "Br", "Ir", "Ir", "Ir", "Ir", "Ir", "Ir", "Ir", "Ir", "Ir", "Ir", "Ir", "Ir", "Ir", "Ir"], "cell": [[8.154992, 0.0, 0.0], [0.0, 8.154992, 0.0], [0.0, 0.0, 21.099792]], "positions": [[0.673521, 7.568359, 16.374106], [2.032298, 1.593358, 17.034163], [0.682876, 3.931706, 17.557935], [2.038425, 6.15479, 18.236058], [0.679085, 0.25516, 18.918841], [2.035972, 2.538731, 19.537723], [0.678902, 4.794696, 20.154154], [2.038112, 7.03488, 20.806771], [0.680147, 1.179272, 0.342084], [2.038643, 3.429699, 0.989364], [0.680169, 5.675442, 1.626237], [2.038734, 7.947075, 2.232078], [0.681236, 2.064341, 2.898085], [2.040329, 4.281725, 3.573653], [0.680587, 6.624014, 4.135952], [2.041188, 0.647698, 4.740251], [2.038407, 3.453174, 15.283877], [0.745672, 5.66132, 14.638772], [2.040261, 7.973928, 14.102534], [0.674636, 2.050964, 13.421923], [2.045029, 4.282866, 12.748027], [0.664468, 6.587358, 12.157838], [2.041209, 0.676743, 11.520107], [0.683399, 2.929494, 10.853408], [2.04311, 5.240864, 10.237146], [0.680163, 7.482605, 9.580949], [2.040942, 1.587695, 8.968677], [0.682676, 3.860066, 8.343408], [2.041979, 6.124077, 7.682071], [0.686773, 0.180181, 6.988558], [2.041704, 2.531437, 6.449849], [0.683319, 4.709815, 5.82878], [3.402246, 7.576957, 16.379147], [4.748113, 1.584424, 17.053942], [3.386372, 3.92462, 17.569037], [4.742848, 6.158037, 18.266987], [3.394403, 0.257566, 18.919331], [4.751573, 2.541756, 19.537475], [3.397871, 4.792969, 20.155458], [4.757721, 7.037391, 20.814337], [3.395275, 1.179145, 0.344565], [4.755687, 3.428513, 0.994068], [3.397204, 5.67651, 1.62608], [4.756375, 7.951934, 2.230587], [3.396973, 2.064458, 2.897287], [4.759802, 4.283883, 3.572629], [3.399228, 6.623513, 4.135137], [4.759287, 0.647897, 4.743278], [4.68531, 3.342596, 15.275946], [3.357291, 5.660168, 14.654394], [4.753126, 8.012108, 14.09304], [3.398606, 2.046898, 13.414903], [4.75779, 4.30522, 12.718493], [3.424629, 6.586745, 12.157313], [4.761265, 0.686411, 11.514482], [3.398478, 2.928624, 10.85293], [4.766093, 5.242195, 10.234618], [3.403719, 7.482857, 9.583933], [4.759526, 1.579451, 8.942305], [3.40155, 3.859385, 8.341991], [4.758078, 6.122374, 7.675213], [3.395583, 0.182842, 6.992115], [4.760214, 2.537651, 6.447412], [3.399932, 4.710909, 5.82915], [6.119271, 7.623036, 16.381969], [7.485576, 1.593551, 17.033023], [6.115373, 3.899894, 17.609696], [7.483424, 6.156036, 18.256243], [6.120875, 0.266908, 18.933113], [7.478523, 2.544621, 19.531875], [6.116094, 4.794013, 20.16038], [7.475401, 7.034982, 20.814534], [6.11687, 1.181418, 0.340726], [7.476104, 3.427865, 0.991589], [6.116114, 5.676783, 1.622264], [7.476702, 7.95141, 2.231389], [6.117383, 2.064322, 2.897435], [7.475776, 4.28434, 3.57058], [6.11732, 6.621675, 4.138271], [7.476097, 0.64801, 4.742618], [7.522899, 3.41618, 15.265588], [5.977896, 5.456624, 15.252213], [7.493788, 7.993776, 14.096648], [6.123642, 2.068139, 13.421189], [7.485278, 4.316446, 12.729556], [6.120363, 6.598884, 12.154997], [7.480687, 0.682961, 11.51769], [6.123456, 2.931296, 10.870381], [7.474416, 5.243844, 10.235657], [6.119716, 7.498294, 9.5683], [7.479377, 1.579739, 8.943971], [6.119748, 3.85911, 8.350316], [7.481826, 6.122511, 7.672673], [6.119565, 0.189318, 7.010753], [7.479023, 2.536466, 6.448284], [6.119231, 4.710596, 5.833237]]}}, {"cell": "Σ9(221) tilt boundary with one Br", "site": "in place of one Ir, 0.9 Å from site 3, with like sites only 2.72 Å apart, 5 neighbours at 2.49–2.60 Å and the next at 2.93", "energy_from_the_grain_eV": -1.424, "k_mesh": [4, 4, 2], "energy_eV": -1137906.4344881822, "stress_GPa": [[0.286, -0.0, -0.0], [-0.0, -1.2102, 0.6529], [-0.0, 0.6529, -2.3224]], "total_site_moment_bohr_magnetons": 0.0, "start_made_by": "relaxation in the learned potential PET-OMat", "start_angstrom": {"symbols": ["Ir", "Ir", "Ir", "Ir", "Ir", "Ir", "Ir", "Ir", "Ir", "Ir", "Ir", "Ir", "Ir", "Ir", "Ir", "Ir", "Ir", "Ir", "Br", "Ir", "Ir", "Ir", "Ir", "Ir", "Ir", "Ir", "Ir", "Ir", "Ir", "Ir", "Ir", "Ir", "Ir", "Ir", "Ir", "Ir", "Ir", "Ir", "Ir", "Ir", "Ir", "Ir", "Ir", "Ir", "Ir", "Ir", "Ir", "Ir", "Ir", "Ir", "Ir", "Ir", "Ir", "Ir", "Ir", "Ir", "Ir", "Ir", "Ir", "Ir", "Ir", "Ir", "Ir", "Ir", "Ir", "Ir", "Ir", "Ir", "Ir", "Ir", "Ir", "Ir", "Ir", "Ir", "Ir", "Ir", "Ir", "Ir", "Ir", "Ir", "Ir", "Ir", "Ir", "Ir", "Ir", "Ir", "Ir", "Ir", "Ir", "Ir", "Ir", "Ir", "Ir", "Ir", "Ir", "Ir"], "cell": [[8.154992, 0.0, 0.0], [0.0, 8.154992, 0.0], [0.0, 0.0, 21.099792]], "positions": [[0.618721, 7.40836, 16.43388], [2.038793, 1.551108, 17.027601], [0.674592, 3.858599, 17.59042], [2.038793, 6.096667, 18.254282], [0.676948, 0.214263, 18.930898], [2.038793, 2.472526, 19.519668], [0.680544, 4.726934, 20.165432], [2.038793, 6.982032, 20.806693], [0.680111, 1.134853, 0.345246], [2.038793, 3.384089, 1.002896], [0.678611, 5.631172, 1.62229], [2.038793, 7.907444, 2.227173], [0.679679, 2.020308, 2.897527], [2.038793, 4.238469, 3.583116], [0.679637, 6.59528, 4.122121], [2.038793, 0.616179, 4.745379], [2.038793, 3.576955, 15.32996], [0.667934, 5.671272, 14.628581], [2.038793, 8.695786, 14.648751], [0.621697, 2.152912, 13.373205], [2.038793, 4.390534, 12.74543], [0.692639, 6.644987, 12.165953], [2.038793, 0.724979, 11.489701], [0.679817, 2.977664, 10.850956], [2.038793, 5.272865, 10.230964], [0.679529, 7.516232, 9.586216], [2.038793, 1.615431, 8.947271], [0.679916, 3.882773, 8.333814], [2.038793, 6.147605, 7.680354], [0.679069, 0.209, 7.003805], [2.038793, 2.538608, 6.44623], [0.68157, 4.723557, 5.831454], [3.458865, 7.40836, 16.43388], [4.760949, 1.534316, 16.98438], [3.402994, 3.858599, 17.59042], [4.761868, 6.078263, 18.270532], [3.400638, 0.214263, 18.930898], [4.759372, 2.477354, 19.525529], [3.397042, 4.726934, 20.165432], [4.757792, 6.984113, 20.811042], [3.397475, 1.134853, 0.345246], [4.757206, 3.376608, 0.995993], [3.398975, 5.631172, 1.62229], [4.757227, 7.908933, 2.229056], [3.397907, 2.020308, 2.897527], [4.757425, 4.236721, 3.584893], [3.397949, 6.59528, 4.122121], [4.758755, 0.614001, 4.74754], [4.745994, 3.502843, 15.306661], [3.409652, 5.671272, 14.628581], [4.820185, 7.991405, 14.098146], [3.455889, 2.152912, 13.373205], [4.764958, 4.36394, 12.739799], [3.384947, 6.644987, 12.165953], [4.744291, 0.720198, 11.523129], [3.397769, 2.977664, 10.850956], [4.759611, 5.268027, 10.223764], [3.398057, 7.516232, 9.586216], [4.757004, 1.608836, 8.949448], [3.39767, 3.882773, 8.333814], [4.755213, 6.147114, 7.673998], [3.398517, 0.209, 7.003805], [4.759243, 2.546888, 6.433908], [3.396016, 4.723557, 5.831454], [6.116289, 7.502286, 16.403357], [7.471629, 1.534316, 16.98438], [6.116289, 3.858063, 17.584582], [7.47071, 6.078263, 18.270532], [6.116289, 0.212646, 18.919359], [7.473206, 2.477354, 19.525529], [6.116289, 4.733127, 20.161448], [7.474786, 6.984113, 20.811042], [6.116289, 1.129197, 0.343552], [7.475372, 3.376608, 0.995993], [6.116289, 5.628011, 1.623395], [7.47535, 7.908933, 2.229056], [6.116289, 2.022237, 2.896555], [7.475153, 4.236721, 3.584893], [6.116289, 6.59274, 4.121266], [7.473823, 0.614001, 4.74754], [7.486584, 3.502843, 15.306661], [6.116289, 5.672662, 14.63548], [7.412393, 7.991405, 14.098146], [6.116289, 2.098383, 13.444069], [7.46762, 4.36394, 12.739799], [6.116289, 6.623192, 12.133978], [7.488287, 0.720198, 11.523129], [6.116289, 2.959623, 10.858607], [7.472967, 5.268027, 10.223764], [6.116289, 7.515071, 9.583667], [7.475574, 1.608836, 8.949448], [6.116289, 3.888515, 8.355876], [7.477365, 6.147114, 7.673998], [6.116289, 0.21501, 7.010877], [7.473335, 2.546888, 6.433908], [6.116289, 4.72506, 5.837384]]}, "relaxed_by_dft_angstrom": {"symbols": ["Ir", "Ir", "Ir", "Ir", "Ir", "Ir", "Ir", "Ir", "Ir", "Ir", "Ir", "Ir", "Ir", "Ir", "Ir", "Ir", "Ir", "Ir", "Br", "Ir", "Ir", "Ir", "Ir", "Ir", "Ir", "Ir", "Ir", "Ir", "Ir", "Ir", "Ir", "Ir", "Ir", "Ir", "Ir", "Ir", "Ir", "Ir", "Ir", "Ir", "Ir", "Ir", "Ir", "Ir", "Ir", "Ir", "Ir", "Ir", "Ir", "Ir", "Ir", "Ir", "Ir", "Ir", "Ir", "Ir", "Ir", "Ir", "Ir", "Ir", "Ir", "Ir", "Ir", "Ir", "Ir", "Ir", "Ir", "Ir", "Ir", "Ir", "Ir", "Ir", "Ir", "Ir", "Ir", "Ir", "Ir", "Ir", "Ir", "Ir", "Ir", "Ir", "Ir", "Ir", "Ir", "Ir", "Ir", "Ir", "Ir", "Ir", "Ir", "Ir", "Ir", "Ir", "Ir", "Ir"], "cell": [[8.154992, 0.0, 0.0], [0.0, 8.154992, 0.0], [0.0, 0.0, 21.099792]], "positions": [[0.618021, 7.420533, 16.42293], [2.038793, 1.544211, 17.021393], [0.676682, 3.853898, 17.587443], [2.038793, 6.08867, 18.250528], [0.674041, 0.20041, 18.927338], [2.038793, 2.472787, 19.507415], [0.679554, 4.724675, 20.163836], [2.038793, 6.975014, 20.809219], [0.68269, 1.134027, 0.341387], [2.038793, 3.383102, 1.003244], [0.677388, 5.62489, 1.623212], [2.038793, 7.905564, 2.223491], [0.680069, 2.014194, 2.900422], [2.038793, 4.227083, 3.58717], [0.679953, 6.591088, 4.115382], [2.038793, 0.60648, 4.74751], [2.038793, 3.575055, 15.32455], [0.665857, 5.657877, 14.643594], [2.038793, 8.727915, 14.682642], [0.623352, 2.150793, 13.383481], [2.038793, 4.402293, 12.744556], [0.691635, 6.645089, 12.165008], [2.038793, 0.732417, 11.486477], [0.681585, 2.98302, 10.8536], [2.038793, 5.276014, 10.22971], [0.679508, 7.519722, 9.589061], [2.038793, 1.623757, 8.93997], [0.677651, 3.889806, 8.330604], [2.038793, 6.157977, 7.679022], [0.679228, 0.22012, 7.009146], [2.038793, 2.546528, 6.439747], [0.681767, 4.735491, 5.833676], [3.459565, 7.420533, 16.42293], [4.767936, 1.537067, 17.000165], [3.400904, 3.853898, 17.587443], [4.760048, 6.076586, 18.260181], [3.403545, 0.20041, 18.927338], [4.758735, 2.474338, 19.528313], [3.398032, 4.724675, 20.163836], [4.75673, 6.9783, 20.813275], [3.394896, 1.134027, 0.341387], [4.756769, 3.373901, 0.996065], [3.400198, 5.62489, 1.623212], [4.757769, 7.90714, 2.225855], [3.397517, 2.014194, 2.900422], [4.757201, 4.228134, 3.592124], [3.397633, 6.591088, 4.115382], [4.759873, 0.603089, 4.749195], [4.752746, 3.499912, 15.305129], [3.411729, 5.657877, 14.643594], [4.815014, 7.990075, 14.09182], [3.454234, 2.150793, 13.383481], [4.766635, 4.370224, 12.746341], [3.385951, 6.645089, 12.165008], [4.738761, 0.71716, 11.528869], [3.396001, 2.98302, 10.8536], [4.759135, 5.266103, 10.22067], [3.398078, 7.519722, 9.589061], [4.755181, 1.615807, 8.951075], [3.399935, 3.889806, 8.330604], [4.755644, 6.157222, 7.669076], [3.398358, 0.22012, 7.009146], [4.757073, 2.552151, 6.427598], [3.395819, 4.735491, 5.833676], [6.116289, 7.507109, 16.399926], [7.464642, 1.537067, 17.000165], [6.116289, 3.857586, 17.585931], [7.47253, 6.076586, 18.260181], [6.116289, 0.202115, 18.922622], [7.473843, 2.474338, 19.528313], [6.116289, 4.729618, 20.154994], [7.475848, 6.9783, 20.813275], [6.116289, 1.128732, 0.344889], [7.475809, 3.373901, 0.996065], [6.116289, 5.620896, 1.620515], [7.474809, 7.90714, 2.225855], [6.116289, 2.014717, 2.896694], [7.475377, 4.228134, 3.592124], [6.116289, 6.585197, 4.110479], [7.472705, 0.603089, 4.749195], [7.479832, 3.499912, 15.305129], [6.116289, 5.676374, 14.641129], [7.417564, 7.990075, 14.09182], [6.116289, 2.087246, 13.436546], [7.465943, 4.370224, 12.746341], [6.116289, 6.619369, 12.12084], [7.493817, 0.71716, 11.528869], [6.116289, 2.96069, 10.863084], [7.473443, 5.266103, 10.22067], [6.116289, 7.522432, 9.583814], [7.477397, 1.615807, 8.951075], [6.116289, 3.894621, 8.35292], [7.476934, 6.157222, 7.669076], [6.116289, 0.231796, 7.015724], [7.475505, 2.552151, 6.427598], [6.116289, 4.733499, 5.839654]]}}, {"cell": "Σ9(221) tilt boundary with one Br", "site": "in place of one Ir, 0.7 Å from site 4, with like sites only 2.72 Å apart, 4 neighbours at 2.53–2.54 Å and the next at 2.87", "energy_from_the_grain_eV": -1.337, "k_mesh": [4, 4, 2], "energy_eV": -1137906.3478885063, "stress_GPa": [[0.2779, -0.0, -0.0], [-0.0, -1.1415, -0.0615], [-0.0, -0.0615, -2.3251]], "total_site_moment_bohr_magnetons": 0.0, "start_made_by": "relaxation in the learned potential PET-OMat", "start_angstrom": {"symbols": ["Ir", "Ir", "Ir", "Ir", "Ir", "Ir", "Ir", "Ir", "Ir", "Ir", "Ir", "Ir", "Ir", "Ir", "Ir", "Ir", "Ir", "Ir", "Ir", "Ir", "Ir", "Ir", "Ir", "Ir", "Ir", "Ir", "Ir", "Ir", "Br", "Ir", "Ir", "Ir", "Ir", "Ir", "Ir", "Ir", "Ir", "Ir", "Ir", "Ir", "Ir", "Ir", "Ir", "Ir", "Ir", "Ir", "Ir", "Ir", "Ir", "Ir", "Ir", "Ir", "Ir", "Ir", "Ir", "Ir", "Ir", "Ir", "Ir", "Ir", "Ir", "Ir", "Ir", "Ir", "Ir", "Ir", "Ir", "Ir", "Ir", "Ir", "Ir", "Ir", "Ir", "Ir", "Ir", "Ir", "Ir", "Ir", "Ir", "Ir", "Ir", "Ir", "Ir", "Ir", "Ir", "Ir", "Ir", "Ir", "Ir", "Ir", "Ir", "Ir", "Ir", "Ir", "Ir", "Ir"], "cell": [[8.154992, 0.0, 0.0], [0.0, 8.154992, 0.0], [0.0, 0.0, 21.099792]], "positions": [[0.679624, 7.552969, 16.398211], [2.038793, 1.576612, 17.004882], [0.68056, 3.920371, 17.557821], [2.038793, 6.140868, 18.244329], [0.679642, 0.255685, 18.908945], [2.038793, 2.527431, 19.514571], [0.67909, 4.77519, 20.144689], [2.038793, 7.028082, 20.793435], [0.678601, 1.172024, 0.331069], [2.038793, 3.415638, 0.981242], [0.68091, 5.669108, 1.592644], [2.038793, 7.946872, 2.218681], [0.67756, 2.051414, 2.893272], [2.038793, 4.284555, 3.548923], [0.670981, 6.602335, 4.080043], [2.038793, 0.661254, 4.751084], [2.038793, 3.47223, 15.298277], [0.678327, 5.650741, 14.702794], [2.038793, 7.988257, 14.138686], [0.679991, 2.05328, 13.467865], [2.038793, 4.321054, 12.801863], [0.681093, 6.594539, 12.184749], [2.038793, 0.690366, 11.556858], [0.679843, 2.942749, 10.911242], [2.038793, 5.238809, 10.267237], [0.675608, 7.481749, 9.642783], [2.038793, 1.570383, 9.007512], [0.675667, 3.836656, 8.394791], [2.038793, 6.320426, 7.059739], [0.630005, 0.266509, 7.060235], [2.038793, 2.538598, 6.503616], [0.625333, 4.636821, 5.803535], [3.397962, 7.552969, 16.398211], [4.757614, 1.575421, 17.004306], [3.397027, 3.920371, 17.557821], [4.756873, 6.140184, 18.243915], [3.397945, 0.255685, 18.908945], [4.757104, 2.528424, 19.512248], [3.398496, 4.77519, 20.144689], [4.758253, 7.026643, 20.793265], [3.398985, 1.172024, 0.331069], [4.75728, 3.413198, 0.981373], [3.396676, 5.669108, 1.592644], [4.757661, 7.943089, 2.217757], [3.400027, 2.051414, 2.893272], [4.763056, 4.282377, 3.539798], [3.406605, 6.602335, 4.080043], [4.754327, 0.633078, 4.745287], [4.761807, 3.471159, 15.303987], [3.39926, 5.650741, 14.702794], [4.755922, 7.989871, 14.142589], [3.397595, 2.05328, 13.467865], [4.754996, 4.327671, 12.796112], [3.396494, 6.594539, 12.184749], [4.756215, 0.690955, 11.559815], [3.397743, 2.942749, 10.911242], [4.738151, 5.241448, 10.265249], [3.401979, 7.481749, 9.642783], [4.76017, 1.585518, 9.002957], [3.40192, 3.836656, 8.394791], [4.815021, 6.09943, 7.746431], [3.447582, 0.266509, 7.060235], [4.772535, 2.511711, 6.487838], [3.452254, 4.636821, 5.803535], [6.116289, 7.552134, 16.396402], [7.474965, 1.575421, 17.004306], [6.116289, 3.921301, 17.561386], [7.475706, 6.140184, 18.243915], [6.116289, 0.255053, 18.908717], [7.475475, 2.528424, 19.512248], [6.116289, 4.77647, 20.146427], [7.474326, 7.026643, 20.793265], [6.116289, 1.170338, 0.330164], [7.475299, 3.413198, 0.981373], [6.116289, 5.670854, 1.608749], [7.474917, 7.943089, 2.217757], [6.116289, 2.053272, 2.890705], [7.469522, 4.282377, 3.539798], [6.116289, 6.614089, 4.133755], [7.478252, 0.633078, 4.745287], [7.470772, 3.471159, 15.303987], [6.116289, 5.650676, 14.693596], [7.476656, 7.989871, 14.142589], [6.116289, 2.048, 13.435961], [7.477582, 4.327671, 12.796112], [6.116289, 6.596946, 12.183871], [7.476364, 0.690955, 11.559815], [6.116289, 2.948924, 10.912037], [7.494427, 5.241448, 10.265249], [6.116289, 7.508473, 9.610863], [7.472408, 1.585518, 9.002957], [6.116289, 3.854497, 8.386719], [7.417558, 6.09943, 7.746431], [6.116289, 0.163208, 6.998722], [7.460043, 2.511711, 6.487838], [6.116289, 4.692246, 5.833923]]}, "relaxed_by_dft_angstrom": {"symbols": ["Ir", "Ir", "Ir", "Ir", "Ir", "Ir", "Ir", "Ir", "Ir", "Ir", "Ir", "Ir", "Ir", "Ir", "Ir", "Ir", "Ir", "Ir", "Ir", "Ir", "Ir", "Ir", "Ir", "Ir", "Ir", "Ir", "Ir", "Ir", "Br", "Ir", "Ir", "Ir", "Ir", "Ir", "Ir", "Ir", "Ir", "Ir", "Ir", "Ir", "Ir", "Ir", "Ir", "Ir", "Ir", "Ir", "Ir", "Ir", "Ir", "Ir", "Ir", "Ir", "Ir", "Ir", "Ir", "Ir", "Ir", "Ir", "Ir", "Ir", "Ir", "Ir", "Ir", "Ir", "Ir", "Ir", "Ir", "Ir", "Ir", "Ir", "Ir", "Ir", "Ir", "Ir", "Ir", "Ir", "Ir", "Ir", "Ir", "Ir", "Ir", "Ir", "Ir", "Ir", "Ir", "Ir", "Ir", "Ir", "Ir", "Ir", "Ir", "Ir", "Ir", "Ir", "Ir", "Ir"], "cell": [[8.154992, 0.0, 0.0], [0.0, 8.154992, 0.0], [0.0, 0.0, 21.099792]], "positions": [[0.680705, 7.553382, 16.399076], [2.038793, 1.576012, 17.007186], [0.678489, 3.91953, 17.554663], [2.038793, 6.134536, 18.241641], [0.680361, 0.250547, 18.909064], [2.038793, 2.525066, 19.516818], [0.678797, 4.771293, 20.143697], [2.038793, 7.023641, 20.796528], [0.678742, 1.169293, 0.328223], [2.038793, 3.408405, 0.982619], [0.682477, 5.662283, 1.591023], [2.038793, 7.948605, 2.222351], [0.677555, 2.045675, 2.897002], [2.038793, 4.289421, 3.551793], [0.670486, 6.59672, 4.077685], [2.038793, 0.658534, 4.751298], [2.038793, 3.470903, 15.302782], [0.677693, 5.648248, 14.704225], [2.038793, 7.980778, 14.133331], [0.681521, 2.052552, 13.470148], [2.038793, 4.315927, 12.8182], [0.682447, 6.596927, 12.183378], [2.038793, 0.694056, 11.560475], [0.683232, 2.948483, 10.906271], [2.038793, 5.237791, 10.28094], [0.679249, 7.479958, 9.639028], [2.038793, 1.561299, 9.004767], [0.680474, 3.843435, 8.388505], [2.038793, 6.333768, 7.071766], [0.623107, 0.272557, 7.056426], [2.038793, 2.553109, 6.495508], [0.621178, 4.653965, 5.807012], [3.396881, 7.553382, 16.399076], [4.756433, 1.572242, 17.004615], [3.399097, 3.91953, 17.554663], [4.755302, 6.134325, 18.241847], [3.397225, 0.250547, 18.909064], [4.756498, 2.526044, 19.512034], [3.39879, 4.771293, 20.143697], [4.757932, 7.023225, 20.791265], [3.398844, 1.169293, 0.328223], [4.756105, 3.405673, 0.982342], [3.395109, 5.662283, 1.591023], [4.758566, 7.94032, 2.213893], [3.400031, 2.045675, 2.897002], [4.757969, 4.28112, 3.53662], [3.4071, 6.59672, 4.077685], [4.756527, 0.623262, 4.74604], [4.765289, 3.469351, 15.302945], [3.399893, 5.648248, 14.704225], [4.755549, 7.990886, 14.146021], [3.396066, 2.052552, 13.470148], [4.754565, 4.328268, 12.795654], [3.395139, 6.596927, 12.183378], [4.758436, 0.695662, 11.565635], [3.394354, 2.948483, 10.906271], [4.735168, 5.245123, 10.262785], [3.398337, 7.479958, 9.639028], [4.761867, 1.588213, 9.009795], [3.397113, 3.843435, 8.388505], [4.826211, 6.110204, 7.736717], [3.45448, 0.272557, 7.056426], [4.771853, 2.518346, 6.48181], [3.456409, 4.653965, 5.807012], [6.116289, 7.547679, 16.399504], [7.476145, 1.572242, 17.004615], [6.116289, 3.916724, 17.561908], [7.477276, 6.134325, 18.241847], [6.116289, 0.252177, 18.906906], [7.47608, 2.526044, 19.512034], [6.116289, 4.773712, 20.145655], [7.474646, 7.023225, 20.791265], [6.116289, 1.167414, 0.329598], [7.476473, 3.405673, 0.982342], [6.116289, 5.663172, 1.603145], [7.474012, 7.94032, 2.213893], [6.116289, 2.050645, 2.895867], [7.47461, 4.28112, 3.53662], [6.116289, 6.611835, 4.118622], [7.476051, 0.623262, 4.74604], [7.467289, 3.469351, 15.302945], [6.116289, 5.651532, 14.691726], [7.47703, 7.990886, 14.146021], [6.116289, 2.047206, 13.440813], [7.478013, 4.328268, 12.795654], [6.116289, 6.597143, 12.186287], [7.474142, 0.695662, 11.565635], [6.116289, 2.957385, 10.912127], [7.497411, 5.245123, 10.262785], [6.116289, 7.511463, 9.615408], [7.470711, 1.588213, 9.009795], [6.116289, 3.860935, 8.382976], [7.406367, 6.110204, 7.736717], [6.116289, 0.185405, 7.024611], [7.460726, 2.518346, 6.48181], [6.116289, 4.702041, 5.834112]]}}, {"cell": "clean Σ5(100) twist boundary", "k_mesh": [4, 4, 2], "energy_eV": -1194859.4701847893, "stress_GPa": [[1.1588, 0.0, -0.0], [0.0, 1.1588, -0.0], [-0.0, -0.0, -0.0754]], "total_site_moment_bohr_magnetons": 0.0, "start_made_by": "relaxation in the learned potential PET-OMat", "start_angstrom": {"symbols": ["Ir", "Ir", "Ir", "Ir", "Ir", "Ir", "Ir", "Ir", "Ir", "Ir", "Ir", "Ir", "Ir", "Ir", "Ir", "Ir", "Ir", "Ir", "Ir", "Ir", "Ir", "Ir", "Ir", "Ir", "Ir", "Ir", "Ir", "Ir", "Ir", "Ir", "Ir", "Ir", "Ir", "Ir", "Ir", "Ir", "Ir", "Ir", "Ir", "Ir", "Ir", "Ir", "Ir", "Ir", "Ir", "Ir", "Ir", "Ir", "Ir", "Ir", "Ir", "Ir", "Ir", "Ir", "Ir", "Ir", "Ir", "Ir", "Ir", "Ir", "Ir", "Ir", "Ir", "Ir", "Ir", "Ir", "Ir", "Ir", "Ir", "Ir", "Ir", "Ir", "Ir", "Ir", "Ir", "Ir", "Ir", "Ir", "Ir", "Ir", "Ir", "Ir", "Ir", "Ir", "Ir", "Ir", "Ir", "Ir", "Ir", "Ir", "Ir", "Ir", "Ir", "Ir", "Ir", "Ir", "Ir", "Ir", "Ir", "Ir"], "cell": [[8.154992, -2.718331, 0.0], [2.718331, 8.154992, 0.0], [0.0, 0.0, 19.742347]], "positions": [[7.869283, 2.595822, 15.988412], [2.447901, 2.577723, 15.988412], [2.449311, 5.312743, 15.67118], [10.605713, 5.329432, 15.988412], [7.902661, -0.125328, 15.988412], [9.24627, 3.935602, 17.812352], [3.807344, 3.971553, 17.812352], [6.508831, 1.234114, 17.812352], [1.090146, 1.235247, 17.849702], [9.263113, 1.236379, 17.812352], [10.581943, 5.308382, 0.010557], [7.881611, -0.101558, 0.010557], [7.890333, 2.572052, 0.010557], [2.471671, 2.598773, 0.010557], [2.449311, 5.312743, 0.010557], [1.090146, 1.235247, 1.913758], [9.263113, 1.236379, 1.951109], [9.24627, 3.935602, 1.951109], [3.807344, 3.971553, 1.951109], [6.508831, 1.234114, 1.951109], [2.447901, 2.577723, 3.775049], [2.449311, 5.312743, 4.09228], [5.169051, 2.611102, 3.775049], [7.902661, -0.125328, 3.775049], [7.869283, 2.595822, 3.775049], [8.715669, 2.313693, 13.646222], [2.73003, 3.424109, 13.646222], [10.323584, 4.483046, 13.646222], [7.056275, 0.1568, 13.646222], [1.090146, 1.235247, 13.963454], [2.449311, 5.312743, 11.784931], [4.635667, 3.695446, 11.822282], [6.784939, 2.062438, 11.822282], [8.987006, 0.408056, 11.822282], [8.417947, 4.211709, 11.822282], [7.087378, 0.163186, 9.88173], [1.090146, 1.235247, 9.88173], [8.684567, 2.307308, 9.88173], [2.736415, 3.393007, 9.88173], [10.317198, 4.514148, 9.88173], [8.987006, 0.408056, 7.941179], [2.981285, 1.493379, 7.941179], [2.449311, 5.312743, 7.978529], [4.635667, 3.695446, 7.941179], [6.784939, 2.062438, 7.941179], [2.73003, 3.424109, 6.117239], [10.323584, 4.483046, 6.117239], [7.056275, 0.1568, 6.117239], [1.090146, 1.235247, 5.800007], [8.715669, 2.313693, 6.117239], [2.432621, -0.122508, 15.988412], [7.884562, 5.296053, 15.988412], [5.167641, -0.123918, 15.67118], [5.169051, 2.611102, 15.988412], [5.184331, 5.311333, 15.988412], [3.809609, 1.217271, 17.812352], [6.525674, -1.465108, 17.812352], [3.7905, 6.670776, 17.812352], [6.526807, 3.953578, 17.849702], [6.544783, 6.673041, 17.812352], [5.145281, 2.590051, 0.010557], [5.163281, 5.335103, 0.010557], [2.453672, -0.146278, 0.010557], [7.908332, 5.317104, 0.010557], [5.167641, -0.123918, 0.010557], [6.526807, 3.953578, 1.913758], [6.544783, 6.673041, 1.951109], [3.809609, 1.217271, 1.951109], [6.525674, -1.465108, 1.951109], [3.7905, 6.670776, 1.951109], [7.884562, 5.296053, 3.775049], [5.167641, -0.123918, 4.09228], [10.605713, 5.329432, 3.775049], [5.184331, 5.311333, 3.775049], [2.432621, -0.122508, 3.775049], [3.279008, -0.404637, 13.646222], [8.166691, 6.14244, 13.646222], [4.886923, 1.764716, 13.646222], [4.337945, 5.593462, 13.646222], [6.526807, 3.953578, 13.963454], [5.167641, -0.123918, 11.784931], [7.353997, -1.741215, 11.822282], [4.066608, 7.499099, 11.822282], [6.268675, 5.844717, 11.822282], [2.981285, 1.493379, 11.822282], [4.369047, 5.599847, 9.88173], [6.526807, 3.953578, 9.88173], [3.247905, -0.411023, 9.88173], [8.173077, 6.111337, 9.88173], [4.880537, 1.795818, 9.88173], [6.268675, 5.844717, 7.941179], [8.417947, 4.211709, 7.941179], [5.167641, -0.123918, 7.978529], [7.353997, -1.741215, 7.941179], [4.066608, 7.499099, 7.941179], [8.166691, 6.14244, 6.117239], [4.886923, 1.764716, 6.117239], [4.337945, 5.593462, 6.117239], [6.526807, 3.953578, 5.800007], [3.279008, -0.404637, 6.117239]]}, "relaxed_by_dft_angstrom": {"symbols": ["Ir", "Ir", "Ir", "Ir", "Ir", "Ir", "Ir", "Ir", "Ir", "Ir", "Ir", "Ir", "Ir", "Ir", "Ir", "Ir", "Ir", "Ir", "Ir", "Ir", "Ir", "Ir", "Ir", "Ir", "Ir", "Ir", "Ir", "Ir", "Ir", "Ir", "Ir", "Ir", "Ir", "Ir", "Ir", "Ir", "Ir", "Ir", "Ir", "Ir", "Ir", "Ir", "Ir", "Ir", "Ir", "Ir", "Ir", "Ir", "Ir", "Ir", "Ir", "Ir", "Ir", "Ir", "Ir", "Ir", "Ir", "Ir", "Ir", "Ir", "Ir", "Ir", "Ir", "Ir", "Ir", "Ir", "Ir", "Ir", "Ir", "Ir", "Ir", "Ir", "Ir", "Ir", "Ir", "Ir", "Ir", "Ir", "Ir", "Ir", "Ir", "Ir", "Ir", "Ir", "Ir", "Ir", "Ir", "Ir", "Ir", "Ir", "Ir", "Ir", "Ir", "Ir", "Ir", "Ir", "Ir", "Ir", "Ir", "Ir"], "cell": [[8.154992, -2.718331, 0.0], [2.718331, 8.154992, 0.0], [0.0, 0.0, 19.742347]], "positions": [[7.865153, 2.603709, 15.983726], [2.440014, 2.573593, 15.983726], [2.449311, 5.312743, 15.682297], [10.6136, 5.333562, 15.983726], [7.906791, -0.133215, 15.983726], [9.245065, 3.939714, 17.816156], [3.808549, 3.967441, 17.816156], [6.512943, 1.235319, 17.816156], [1.090145, 1.235247, 17.852716], [9.259001, 1.235174, 17.816156], [10.582597, 5.306765, 0.010557], [7.879994, -0.102212, 0.010557], [7.89195, 2.572706, 0.010557], [2.471017, 2.60039, 0.010557], [2.449311, 5.312743, 0.010557], [1.090145, 1.235247, 1.910745], [9.259001, 1.235174, 1.947305], [9.245065, 3.939714, 1.947305], [3.808549, 3.967441, 1.947305], [6.512943, 1.235319, 1.947305], [2.440014, 2.573593, 3.779735], [2.449311, 5.312743, 4.081163], [5.176938, 2.615231, 3.779735], [7.906791, -0.133215, 3.779735], [7.865153, 2.603709, 3.779735], [8.723705, 2.317525, 13.650908], [2.726198, 3.432145, 13.650908], [10.327416, 4.47501, 13.650908], [7.04824, 0.152968, 13.650908], [1.090145, 1.235247, 13.952337], [2.449311, 5.312743, 11.781919], [4.632236, 3.692879, 11.818478], [6.787506, 2.059006, 11.818478], [8.984439, 0.411487, 11.818478], [8.421378, 4.214276, 11.818478], [7.088279, 0.161693, 9.88173], [1.090145, 1.235247, 9.88173], [8.683665, 2.308801, 9.88173], [2.734922, 3.392105, 9.88173], [10.318692, 4.51505, 9.88173], [8.984439, 0.411487, 7.944983], [2.984717, 1.495946, 7.944983], [2.449311, 5.312743, 7.981542], [4.632236, 3.692879, 7.944983], [6.787506, 2.059006, 7.944983], [2.726198, 3.432145, 6.112553], [10.327416, 4.47501, 6.112553], [7.04824, 0.152968, 6.112553], [1.090145, 1.235247, 5.811124], [8.723705, 2.317525, 6.112553], [2.428492, -0.114621, 15.983726], [7.876675, 5.291924, 15.983726], [5.167641, -0.123918, 15.682297], [5.176938, 2.615231, 15.983726], [5.188461, 5.303446, 15.983726], [3.808404, 1.221383, 17.816156], [6.526879, -1.46922, 17.816156], [3.794613, 6.671981, 17.816156], [6.526807, 3.953578, 17.852716], [6.540671, 6.671836, 17.816156], [5.145935, 2.588434, 0.010557], [5.161664, 5.334449, 0.010557], [2.455289, -0.145625, 0.010557], [7.907679, 5.318721, 0.010557], [5.167641, -0.123918, 0.010557], [6.526807, 3.953578, 1.910745], [6.540671, 6.671836, 1.947305], [3.808404, 1.221383, 1.947305], [6.526879, -1.46922, 1.947305], [3.794613, 6.671981, 1.947305], [7.876675, 5.291924, 3.779735], [5.167641, -0.123918, 4.081163], [10.6136, 5.333562, 3.779735], [5.188461, 5.303446, 3.779735], [2.428492, -0.114621, 3.779735], [3.287043, -0.400805, 13.650908], [8.162859, 6.150475, 13.650908], [4.890755, 1.75668, 13.650908], [4.329909, 5.58963, 13.650908], [6.526807, 3.953578, 13.952337], [5.167641, -0.123918, 11.781919], [7.350566, -1.743783, 11.818478], [4.069175, 7.495668, 11.818478], [6.266108, 5.848149, 11.818478], [2.984717, 1.495946, 11.818478], [4.369949, 5.598354, 9.88173], [6.526807, 3.953578, 9.88173], [3.247004, -0.40953, 9.88173], [8.171584, 6.110436, 9.88173], [4.88203, 1.796719, 9.88173], [6.266108, 5.848149, 7.944983], [8.421378, 4.214276, 7.944983], [5.167641, -0.123918, 7.981542], [7.350566, -1.743783, 7.944983], [4.069175, 7.495668, 7.944983], [8.162859, 6.150475, 6.112553], [4.890755, 1.75668, 6.112553], [4.329909, 5.58963, 6.112553], [6.526807, 3.953578, 5.811124], [3.287043, -0.400805, 6.112553]]}}, {"cell": "Σ5(100) twist boundary with one Br", "site": "in place of one Ir, 0.5 Å from site 1, with like sites only 2.50 Å apart, 4 neighbours at 2.35–2.64 Å and the next at 2.86", "energy_from_the_grain_eV": -1.923, "k_mesh": [4, 4, 2], "energy_eV": -1185700.3802878547, "stress_GPa": [[-0.5305, 0.0716, 0.2098], [0.0716, 0.2531, -0.1426], [0.2098, -0.1426, -1.6268]], "total_site_moment_bohr_magnetons": 0.0, "start_made_by": "relaxation in the learned potential PET-OMat", "start_angstrom": {"symbols": ["Ir", "Ir", "Ir", "Ir", "Ir", "Ir", "Ir", "Ir", "Ir", "Ir", "Ir", "Ir", "Ir", "Ir", "Ir", "Ir", "Ir", "Ir", "Ir", "Ir", "Ir", "Ir", "Ir", "Ir", "Ir", "Ir", "Ir", "Ir", "Ir", "Ir", "Ir", "Ir", "Ir", "Ir", "Ir", "Ir", "Ir", "Ir", "Ir", "Ir", "Ir", "Ir", "Ir", "Ir", "Ir", "Ir", "Ir", "Br", "Ir", "Ir", "Ir", "Ir", "Ir", "Ir", "Ir", "Ir", "Ir", "Ir", "Ir", "Ir", "Ir", "Ir", "Ir", "Ir", "Ir", "Ir", "Ir", "Ir", "Ir", "Ir", "Ir", "Ir", "Ir", "Ir", "Ir", "Ir", "Ir", "Ir", "Ir", "Ir", "Ir", "Ir", "Ir", "Ir", "Ir", "Ir", "Ir", "Ir", "Ir", "Ir", "Ir", "Ir", "Ir", "Ir", "Ir", "Ir", "Ir", "Ir", "Ir", "Ir"], "cell": [[8.154992, -2.718331, 0.0], [2.718331, 8.154992, 0.0], [0.0, 0.0, 19.742347]], "positions": [[7.875864, 2.602599, 15.992645], [2.452903, 2.571886, 15.98791], [2.457301, 5.316169, 15.690466], [10.628197, 5.33489, 15.992217], [7.92031, -0.134132, 15.987834], [9.262074, 3.938462, 17.818695], [3.821687, 3.963052, 17.813863], [6.52603, 1.234513, 17.820132], [1.105925, 1.234614, 17.856747], [9.27001, 1.236911, 17.814204], [10.600917, 5.304608, 0.010348], [7.897227, -0.101903, 0.012086], [7.910717, 2.571122, 0.014374], [2.486741, 2.602089, 0.004528], [2.469722, 5.31003, 0.007211], [1.115656, 1.225105, 1.888426], [9.290671, 1.246408, 1.93396], [9.269838, 3.942698, 1.94488], [3.826848, 3.964231, 1.943552], [6.533614, 1.24194, 1.943463], [2.47159, 2.572312, 3.791117], [2.471935, 5.313958, 4.08684], [5.197189, 2.622515, 3.784825], [8.01195, -0.152435, 3.737869], [7.899397, 2.603276, 3.784247], [8.717577, 2.322544, 13.660439], [2.715758, 3.443398, 13.660961], [10.316269, 4.485024, 13.664984], [7.039901, 0.162763, 13.665997], [1.086047, 1.241281, 13.960493], [2.434411, 5.337678, 11.791939], [4.604839, 3.699178, 11.82708], [6.778573, 2.068862, 11.836934], [8.976031, 0.420668, 11.833372], [8.410068, 4.223649, 11.841795], [7.080508, 0.174636, 9.872975], [1.074288, 1.250953, 9.899755], [8.670188, 2.319841, 9.898015], [2.723972, 3.403382, 9.898452], [10.315632, 4.517773, 9.909784], [8.972721, 0.436334, 7.977285], [2.957956, 1.50382, 7.961704], [2.443503, 5.335258, 8.005083], [4.611287, 3.702002, 7.969425], [6.779444, 2.101652, 8.010478], [2.692494, 3.448011, 6.136267], [10.32446, 4.503219, 6.129799], [6.794533, 0.130961, 5.744427], [1.153445, 1.177837, 5.848991], [8.73768, 2.366337, 6.134687], [2.44035, -0.11542, 15.992126], [7.892499, 5.290067, 15.987656], [5.176753, -0.121159, 15.692697], [5.191159, 2.615555, 15.990212], [5.205084, 5.301612, 15.984229], [3.824319, 1.218787, 17.817602], [6.54268, -1.470695, 17.819454], [3.811033, 6.667771, 17.815849], [6.542766, 3.952662, 17.857514], [6.55682, 6.668536, 17.814947], [5.162293, 2.586024, 0.015056], [5.174433, 5.327199, 0.006332], [2.476223, -0.152916, 0.003503], [7.922423, 5.31588, 0.008428], [5.186861, -0.128337, 0.007931], [6.545498, 3.950541, 1.912804], [6.549157, 6.656299, 1.935834], [3.822293, 1.22298, 1.937788], [6.542418, -1.486162, 1.936651], [3.810318, 6.662993, 1.943097], [7.891611, 5.282572, 3.785131], [5.058109, -0.140599, 3.923559], [10.631714, 5.334588, 3.781126], [5.197948, 5.296512, 3.788819], [2.42576, -0.124954, 3.770882], [3.283457, -0.390513, 13.660943], [8.154393, 6.163242, 13.661591], [4.882768, 1.768724, 13.662421], [4.319727, 5.599439, 13.666453], [6.525962, 3.96118, 13.957689], [5.158653, -0.111686, 11.797941], [7.34216, -1.732164, 11.835412], [4.071004, 7.508535, 11.834257], [6.258071, 5.843018, 11.832272], [2.972855, 1.505835, 11.84073], [4.357365, 5.606325, 9.906401], [6.512453, 3.975512, 9.909655], [3.226875, -0.398067, 9.908718], [8.168275, 6.125874, 9.902926], [4.872769, 1.807336, 9.899864], [6.245798, 5.850522, 7.980177], [8.416141, 4.230871, 7.972821], [5.130712, -0.11155, 8.047471], [7.353288, -1.750254, 7.999361], [4.067813, 7.507671, 7.961208], [8.118146, 6.118633, 6.155285], [4.84593, 1.807597, 6.139165], [4.325214, 5.591366, 6.123938], [6.534088, 3.948823, 5.815598], [3.292123, -0.407169, 6.130483]]}, "relaxed_by_dft_angstrom": {"symbols": ["Ir", "Ir", "Ir", "Ir", "Ir", "Ir", "Ir", "Ir", "Ir", "Ir", "Ir", "Ir", "Ir", "Ir", "Ir", "Ir", "Ir", "Ir", "Ir", "Ir", "Ir", "Ir", "Ir", "Ir", "Ir", "Ir", "Ir", "Ir", "Ir", "Ir", "Ir", "Ir", "Ir", "Ir", "Ir", "Ir", "Ir", "Ir", "Ir", "Ir", "Ir", "Ir", "Ir", "Ir", "Ir", "Ir", "Ir", "Br", "Ir", "Ir", "Ir", "Ir", "Ir", "Ir", "Ir", "Ir", "Ir", "Ir", "Ir", "Ir", "Ir", "Ir", "Ir", "Ir", "Ir", "Ir", "Ir", "Ir", "Ir", "Ir", "Ir", "Ir", "Ir", "Ir", "Ir", "Ir", "Ir", "Ir", "Ir", "Ir", "Ir", "Ir", "Ir", "Ir", "Ir", "Ir", "Ir", "Ir", "Ir", "Ir", "Ir", "Ir", "Ir", "Ir", "Ir", "Ir", "Ir", "Ir", "Ir", "Ir"], "cell": [[8.154992, -2.718331, 0.0], [2.718331, 8.154992, 0.0], [0.0, 0.0, 19.742347]], "positions": [[7.880533, 2.599102, 15.992695], [2.457833, 2.57176, 15.988877], [2.461585, 5.313172, 15.690054], [10.634067, 5.332825, 15.994047], [7.922238, -0.137683, 15.987194], [9.265474, 3.936689, 17.819198], [3.825344, 3.959872, 17.814044], [6.528714, 1.232726, 17.818573], [1.111204, 1.23292, 17.856484], [9.272869, 1.235587, 17.813643], [10.601455, 5.305449, 0.010985], [7.898844, -0.105553, 0.01022], [7.916073, 2.568679, 0.015827], [2.491045, 2.600294, 0.004695], [2.475137, 5.309599, 0.002379], [1.112908, 1.227255, 1.891797], [9.290788, 1.242638, 1.928215], [9.274296, 3.937855, 1.949126], [3.830505, 3.960578, 1.938695], [6.535842, 1.236553, 1.941206], [2.49137, 2.571756, 3.785539], [2.480106, 5.31295, 4.090267], [5.206832, 2.620444, 3.788195], [8.045195, -0.144995, 3.760194], [7.901547, 2.591628, 3.784995], [8.712919, 2.3272, 13.659077], [2.714921, 3.444571, 13.660693], [10.307965, 4.488566, 13.671969], [7.040546, 0.167148, 13.667025], [1.087776, 1.245754, 13.958845], [2.431134, 5.340479, 11.794534], [4.606047, 3.700307, 11.828863], [6.776397, 2.073907, 11.837483], [8.972526, 0.424272, 11.836213], [8.407175, 4.226936, 11.841698], [7.078699, 0.180199, 9.871477], [1.069894, 1.258627, 9.90193], [8.666819, 2.31899, 9.89561], [2.724503, 3.409001, 9.899949], [10.309703, 4.515864, 9.916113], [8.971045, 0.441687, 7.96807], [2.949975, 1.505752, 7.963385], [2.442458, 5.339656, 8.006656], [4.615474, 3.709945, 7.964207], [6.779688, 2.103413, 7.991468], [2.690758, 3.454993, 6.136481], [10.325756, 4.514751, 6.130959], [6.729057, 0.031282, 5.693136], [1.159469, 1.187501, 5.856747], [8.748568, 2.379998, 6.125272], [2.444107, -0.119952, 15.992595], [7.8976, 5.286867, 15.984002], [5.178989, -0.124357, 15.694663], [5.197391, 2.612745, 15.990399], [5.20355, 5.298063, 15.985259], [3.827885, 1.216598, 17.815157], [6.545347, -1.473033, 17.817641], [3.815075, 6.666817, 17.817196], [6.550835, 3.949243, 17.859897], [6.562669, 6.665132, 17.811331], [5.165441, 2.582386, 0.015612], [5.178973, 5.325138, 0.004329], [2.479629, -0.155978, 0.001205], [7.924388, 5.315139, 0.011681], [5.190864, -0.132819, 0.005304], [6.550338, 3.950735, 1.913172], [6.555299, 6.654602, 1.936319], [3.824822, 1.217368, 1.928352], [6.545701, -1.484485, 1.942437], [3.811972, 6.659623, 1.939095], [7.893825, 5.276076, 3.792138], [5.023429, -0.124338, 3.922354], [10.634191, 5.326776, 3.778364], [5.193436, 5.297509, 3.786102], [2.414771, -0.122054, 3.768852], [3.282465, -0.383517, 13.661346], [8.150379, 6.168253, 13.660806], [4.879896, 1.776456, 13.661992], [4.317138, 5.604293, 13.667206], [6.524067, 3.969658, 13.959717], [5.159031, -0.105386, 11.797973], [7.339477, -1.728069, 11.838425], [4.06627, 7.512879, 11.840091], [6.25514, 5.846605, 11.832719], [2.972974, 1.509987, 11.835731], [4.353936, 5.609379, 9.91303], [6.508802, 3.978261, 9.907254], [3.220061, -0.391666, 9.915302], [8.165892, 6.128209, 9.903102], [4.873186, 1.812955, 9.892014], [6.242852, 5.858412, 7.988427], [8.42102, 4.226918, 7.977847], [5.120716, -0.10969, 8.053949], [7.363832, -1.750015, 8.009962], [4.062358, 7.511794, 7.963865], [8.113033, 6.105354, 6.170141], [4.830076, 1.81477, 6.145719], [4.326579, 5.600607, 6.123842], [6.524135, 3.941596, 5.814585], [3.287547, -0.403328, 6.132057]]}}, {"cell": "Σ5(100) twist boundary with one Br", "site": "in place of one Ir, 0.4 Å from site 2, 13 neighbours at 2.58–3.45 Å and the next at 3.88", "energy_from_the_grain_eV": -1.814, "k_mesh": [4, 4, 2], "energy_eV": -1185700.2589345488, "stress_GPa": [[-0.1052, 0.0, -0.0], [0.0, -0.1052, -0.0], [-0.0, -0.0, -2.0586]], "total_site_moment_bohr_magnetons": 0.0, "start_made_by": "relaxation in the learned potential PET-OMat", "start_angstrom": {"symbols": ["Ir", "Ir", "Ir", "Ir", "Ir", "Ir", "Ir", "Ir", "Ir", "Ir", "Ir", "Ir", "Ir", "Ir", "Ir", "Ir", "Ir", "Ir", "Ir", "Ir", "Ir", "Ir", "Ir", "Ir", "Ir", "Ir", "Ir", "Ir", "Ir", "Ir", "Ir", "Ir", "Ir", "Ir", "Ir", "Ir", "Ir", "Ir", "Ir", "Ir", "Ir", "Ir", "Ir", "Ir", "Ir", "Ir", "Ir", "Ir", "Br", "Ir", "Ir", "Ir", "Ir", "Ir", "Ir", "Ir", "Ir", "Ir", "Ir", "Ir", "Ir", "Ir", "Ir", "Ir", "Ir", "Ir", "Ir", "Ir", "Ir", "Ir", "Ir", "Ir", "Ir", "Ir", "Ir", "Ir", "Ir", "Ir", "Ir", "Ir", "Ir", "Ir", "Ir", "Ir", "Ir", "Ir", "Ir", "Ir", "Ir", "Ir", "Ir", "Ir", "Ir", "Ir", "Ir", "Ir", "Ir", "Ir", "Ir", "Ir"], "cell": [[8.154992, -2.718331, 0.0], [2.718331, 8.154992, 0.0], [0.0, 0.0, 19.742347]], "positions": [[7.864734, 2.605371, 15.987649], [2.439436, 2.574924, 15.988454], [2.450028, 5.316212, 15.693355], [10.615612, 5.339169, 15.988454], [7.909647, -0.131042, 15.988454], [9.248764, 3.940433, 17.812818], [3.806284, 3.97366, 17.812818], [6.51091, 1.235806, 17.812818], [1.090862, 1.238716, 17.85548], [9.259079, 1.237127, 17.817088], [10.584582, 5.312508, 0.012481], [7.882985, -0.100011, 0.012481], [7.890764, 2.578972, 0.000233], [2.470467, 2.601585, 0.012481], [2.450028, 5.316212, 0.003885], [1.090862, 1.238716, 1.920733], [9.256922, 1.255785, 1.928706], [9.231647, 3.938181, 1.928796], [3.823402, 3.975912, 1.928796], [6.508658, 1.252923, 1.928796], [2.481417, 2.636604, 3.732597], [2.450028, 5.316212, 4.116249], [5.181131, 2.620007, 3.784501], [7.847966, -0.089061, 3.732597], [7.864562, 2.610653, 3.784501], [8.725662, 2.317627, 13.663671], [2.728467, 3.436601, 13.663565], [10.32658, 4.477492, 13.663565], [7.04797, 0.157989, 13.663565], [1.090862, 1.238716, 13.956918], [2.450028, 5.316212, 11.800259], [4.631913, 3.702774, 11.836666], [6.781797, 2.061434, 11.836666], [8.986004, 0.415078, 11.835793], [8.423135, 4.211318, 11.836666], [7.091848, 0.166117, 9.903033], [1.090862, 1.238716, 9.88856], [8.682218, 2.324037, 9.911886], [2.736594, 3.392721, 9.903033], [10.318454, 4.521372, 9.903033], [8.983823, 0.432558, 7.997318], [3.003037, 1.500748, 7.997318], [2.450028, 5.316212, 8.007813], [4.636531, 3.700402, 7.973779], [6.784169, 2.066052, 7.973779], [2.762768, 3.459639, 6.13617], [10.292279, 4.454453, 6.13617], [7.024932, 0.19229, 6.13617], [1.090862, 1.238716, 5.441614], [8.717684, 2.301329, 6.132797], [2.427071, -0.109857, 15.988454], [7.879198, 5.294256, 15.987649], [5.168358, -0.12045, 15.693355], [5.175848, 2.619835, 15.987649], [5.190314, 5.308722, 15.987649], [3.807605, 1.225491, 17.817088], [6.529111, -1.46639, 17.817088], [3.795968, 6.676965, 17.817088], [6.527524, 3.957046, 17.845628], [6.544137, 6.678287, 17.812818], [5.149449, 2.593806, 0.000233], [5.164284, 5.33512, 0.000233], [2.453731, -0.140889, 0.012481], [7.905598, 5.320286, 0.000233], [5.168358, -0.12045, 0.003885], [6.527524, 3.957046, 1.905029], [6.546389, 6.661169, 1.928796], [3.826264, 1.227648, 1.928706], [6.510453, -1.468548, 1.928706], [3.798126, 6.658307, 1.928706], [7.873916, 5.294085, 3.784501], [5.168358, -0.12045, 4.116249], [10.573631, 5.277488, 3.732597], [5.190485, 5.303439, 3.784501], [2.488752, -0.151838, 3.732597], [3.288747, -0.398888, 13.663565], [8.166942, 6.155184, 13.663671], [4.888105, 1.758908, 13.663671], [4.329386, 5.596466, 13.663671], [6.527524, 3.957046, 13.962047], [5.168358, -0.12045, 11.800259], [7.351161, -1.739467, 11.835793], [4.069044, 7.499014, 11.835793], [6.273251, 5.852657, 11.836666], [2.985557, 1.498567, 11.835793], [4.37283, 5.590055, 9.911886], [6.527524, 3.957046, 9.906763], [3.244868, -0.407017, 9.903033], [8.160534, 6.111741, 9.911886], [4.894514, 1.802351, 9.911886], [6.270878, 5.848039, 7.973779], [8.418517, 4.213691, 7.973779], [5.168358, -0.12045, 8.007813], [7.333681, -1.741647, 7.997318], [4.071224, 7.481535, 7.997318], [8.18324, 6.147206, 6.132797], [4.871808, 1.766886, 6.132797], [4.337363, 5.612763, 6.132797], [6.527524, 3.957046, 5.81765], [3.311786, -0.433189, 6.13617]]}, "relaxed_by_dft_angstrom": {"symbols": ["Ir", "Ir", "Ir", "Ir", "Ir", "Ir", "Ir", "Ir", "Ir", "Ir", "Ir", "Ir", "Ir", "Ir", "Ir", "Ir", "Ir", "Ir", "Ir", "Ir", "Ir", "Ir", "Ir", "Ir", "Ir", "Ir", "Ir", "Ir", "Ir", "Ir", "Ir", "Ir", "Ir", "Ir", "Ir", "Ir", "Ir", "Ir", "Ir", "Ir", "Ir", "Ir", "Ir", "Ir", "Ir", "Ir", "Ir", "Ir", "Br", "Ir", "Ir", "Ir", "Ir", "Ir", "Ir", "Ir", "Ir", "Ir", "Ir", "Ir", "Ir", "Ir", "Ir", "Ir", "Ir", "Ir", "Ir", "Ir", "Ir", "Ir", "Ir", "Ir", "Ir", "Ir", "Ir", "Ir", "Ir", "Ir", "Ir", "Ir", "Ir", "Ir", "Ir", "Ir", "Ir", "Ir", "Ir", "Ir", "Ir", "Ir", "Ir", "Ir", "Ir", "Ir", "Ir", "Ir", "Ir", "Ir", "Ir", "Ir"], "cell": [[8.154992, -2.718331, 0.0], [2.718331, 8.154992, 0.0], [0.0, 0.0, 19.742347]], "positions": [[7.86561, 2.605634, 15.989777], [2.440169, 2.574874, 15.986986], [2.450028, 5.316212, 15.69412], [10.614879, 5.339218, 15.986986], [7.909696, -0.130309, 15.986986], [9.250754, 3.939393, 17.811802], [3.804294, 3.974699, 17.811802], [6.509871, 1.233816, 17.811802], [1.090862, 1.238716, 17.855472], [9.260789, 1.236465, 17.817443], [10.587124, 5.313757, 0.011533], [7.884235, -0.102554, 0.011533], [7.889616, 2.579834, -0.000217], [2.467924, 2.600335, 0.011533], [2.450028, 5.316212, 0.006004], [1.090862, 1.238716, 1.930366], [9.257628, 1.264169, 1.926926], [9.231732, 3.946008, 1.929808], [3.823316, 3.968085, 1.929808], [6.516485, 1.252838, 1.929808], [2.490136, 2.644092, 3.733204], [2.450028, 5.316212, 4.120488], [5.181259, 2.621268, 3.7896], [7.840478, -0.080341, 3.733204], [7.863302, 2.610781, 3.7896], [8.725874, 2.319455, 13.664772], [2.727528, 3.437886, 13.663322], [10.327519, 4.476207, 13.663322], [7.046684, 0.157051, 13.663322], [1.090862, 1.238716, 13.954581], [2.450028, 5.316212, 11.796206], [4.631771, 3.701368, 11.838384], [6.783202, 2.061293, 11.838384], [8.98572, 0.415785, 11.837574], [8.423277, 4.212724, 11.838384], [7.091067, 0.163657, 9.902248], [1.090862, 1.238716, 9.893797], [8.682116, 2.325527, 9.911871], [2.734134, 3.393503, 9.902248], [10.320913, 4.520589, 9.902248], [8.982637, 0.424512, 7.993586], [2.994989, 1.501933, 7.993586], [2.450028, 5.316212, 8.002603], [4.632888, 3.69857, 7.977505], [6.786, 2.062411, 7.977505], [2.77406, 3.464642, 6.128162], [10.280987, 4.44945, 6.128162], [7.019928, 0.203583, 6.128162], [1.090862, 1.238716, 5.383094], [8.714059, 2.292672, 6.139651], [2.427021, -0.110591, 15.986986], [7.878936, 5.295133, 15.989777], [5.168358, -0.12045, 15.69412], [5.176112, 2.61896, 15.989777], [5.189437, 5.308458, 15.989777], [3.806942, 1.223781, 17.817443], [6.529774, -1.464681, 17.817443], [3.794259, 6.677628, 17.817443], [6.527524, 3.957046, 17.848257], [6.545177, 6.680276, 17.811802], [5.150312, 2.594954, -0.000217], [5.165432, 5.334258, -0.000217], [2.452482, -0.138346, 0.011533], [7.904736, 5.319138, -0.000217], [5.168358, -0.12045, 0.006004], [6.527524, 3.957046, 1.908088], [6.538562, 6.661254, 1.929808], [3.834646, 1.226942, 1.926926], [6.50207, -1.467842, 1.926926], [3.79742, 6.649924, 1.926926], [7.873789, 5.292824, 3.7896], [5.168358, -0.12045, 4.120488], [10.564911, 5.270001, 3.733204], [5.191746, 5.303311, 3.7896], [2.496239, -0.160558, 3.733204], [3.290032, -0.39795, 13.663322], [8.165115, 6.155397, 13.664772], [4.889932, 1.758696, 13.664772], [4.329174, 5.594638, 13.664772], [6.527524, 3.957046, 13.962846], [5.168358, -0.12045, 11.796206], [7.350454, -1.73975, 11.837574], [4.069328, 7.498308, 11.837574], [6.271846, 5.8528, 11.838384], [2.986262, 1.49885, 11.837574], [4.372932, 5.588566, 9.911871], [6.527524, 3.957046, 9.912879], [3.24565, -0.404556, 9.902248], [8.159043, 6.111638, 9.911871], [4.896004, 1.802454, 9.911871], [6.269048, 5.851682, 7.977505], [8.422159, 4.215522, 7.977505], [5.168358, -0.12045, 8.002603], [7.341727, -1.742833, 7.993586], [4.072411, 7.489581, 7.993586], [8.191898, 6.143582, 6.139651], [4.86315, 1.770511, 6.139651], [4.340988, 5.62142, 6.139651], [6.527524, 3.957046, 5.831579], [3.316789, -0.444482, 6.128162]]}}], "run_times": ["r²SCAN equation of state in the DFT code (1 atoms): 7 s on 16 vCPUs (AMD EPYC).", "vibrations with the learned potential PET-OMat (108 atoms): 88 s on 16 vCPUs (AMD EPYC).", "search for sites, and vibrations, with the learned potential PET-OMat, 4 runs (88 to 108 atoms): 127 to 256 s each on 16 vCPUs (AMD EPYC).", "r²SCAN relaxation, 14 runs (88 to 108 atoms): 23 to 934 s each on 16 vCPUs (AMD EPYC, Intel Xeon).", "search for the boundary's structure with the learned potential PET-OMat, 3 runs (88 to 100 atoms): 63 to 69 s each on 16 vCPUs (AMD EPYC)."]}